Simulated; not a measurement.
{"material": "NiGe on InGaP₂(110)", "family": "semiconductors under one contact", "design": {"semiconductor": "InGaP2", "face": "(110)", "contact": "NiGe"}, "name": "NiGe on InGaP₂(110)", "semiconductor": "InGaP2", "semiconductor_face": "(110)", "contact": "NiGe", "contact_structure": "MnP type", "contact_space_group": "Pnma", "spin": "none, so any magnetic order is left out", "terminating_element": null, "segregated_element": null, "method": "Periodic cells of alternating semiconductor and contact, each with two interfaces and its own orientation of the contact, which takes the strain. The learned potential PET-MAD chose each cell's endings and arrangement. Our DFT code then relaxed all but the semiconductor's middle in r²SCAN (PAW, 480 eV). A barrier joins r²SCAN's Fermi level to the bulk's HSE06 band edges through the electrostatic potential in that middle, with spin–orbit coupling in the valence edge. It and the interface energy are means of the cell's two interfaces. The interface energy is against the bulk semiconductor and the strained contact, whose strain energy is the learned potential's, at the chemical potentials given, which are in the middle of any range that is left free, and against the pure element for any added atoms. That with no reservoir has each cell at the potentials that favour it least, of those that the two crystals allow with the difference between the two mixed elements held as given. A relaxation has settled once its forces are under 0.12 eV/Å and the next step promises under 0.03 eV, or once they are under 0.35 eV/Å and two steps have gained under 0.03 eV.", "check_against_measurements": {"summary": "The calculated electron barriers were compared with 84 published values, for cleanly laid metals and a few silicides on 16 semiconductors, and their difference between two semiconductors under one contact was 0.42 eV off (root mean square), or 0.38 eV without two partly finished cases. Diamond, SiC, GaN and ZnO were then set aside, as their barriers had been 0.6 to 1.2 eV off in separate checks of changing the contact, and on the other eleven it was 0.30 eV off, against 0.58 eV for predicting none, with barriers that were 0.16 eV too low on average, and nearly 0.4 eV on ZnS, ZnTe and CdTe. The difference between two contacts on one III–V crystal was worse than predicting none, and so was that between two nitrides or other such compounds on Si or Ge. On Ge, counting a later comparison, six of the seven contacts that were calculated under 0.35 eV measure 0.49 to 0.60. The ordered alloys, InAs, GaSb, AlSb, AlP, BP, BAs, BeTe, CdSe, the polar faces of CdS, compound contacts on any of these but Si and Ge, hole barriers, interface energies and the effect of changing the face are unchecked.", "properties": {"electron barrier": {"bar": "missed, with an error in a change of 0.42 eV, against a bar of 0.40 and 1.50 for predicting no change, once two partly finished cases are counted", "least_change_taken_as_resolved": "0.45 eV"}}, "failed": {"a barrier's change between two contacts on one III–V crystal": "an error in a change of 0.22 eV, against a bar of 0.40 and 0.17 for predicting no change", "a barrier's change between two nitrides or other such compounds on Si or Ge": "an error in a change of 0.36 eV, against a bar of 0.40 and 0.26 for predicting no change"}}, "notes": ["every interface is clean and at 0 K; the search lets the outer 3 to 4 Å of each crystal mix, which for a reactive metal can take up most or all of the contact, as that may be only 11 Å thick", "the search is short and can miss the lowest arrangement, and the barriers have no image lowering or band bending", "the k-mesh is shifted to leave out the zone's centre, so states at a band's very edge aren't sampled; a negative barrier means that the Fermi level lies in the band, and its size is rough", "VASP supplied the band edges' small steps from the k-mesh to the true extrema, and the spin–orbit shift", "the two mixed elements' chemical potentials differ as the energies of formation of InP and GaP do, or as nearly as the contact allows", "InGaP₂ is an ordered crystal, which stands for the alloy with equal parts"], "electron_barrier_eV": 0.74, "hole_barrier_eV": 0.99, "hse06_band_gap_eV": 1.73, "interface_energy_J_per_m2": 1.05, "interface_energy_with_no_reservoir_J_per_m2": 1.26, "values_are": "means over the cells", "cells_without_a_result": 0, "barrier_standard_error_eV": 0.07, "barrier_standard_error_is": "from the 0.14 eV by which such a contact's cells usually scatter", "chemical_potentials_against_the_elements_eV": {"In": -0.35, "Ga": -0.64, "P": -0.35, "Ni": -0.26, "Ge": -0.26}, "cells": [{"contact_face": "(100)", "contact_strains_percent": [-1.6, -3.3], "area_angstrom2": 114.3, "formula": "Ga30Ge60In35Ni72P65", "electron_barrier_eV": 0.68, "hole_barrier_eV": 1.05, "interface_energy_J_per_m2": 0.96, "rough_electron_barriers_at_the_semiconductors_upper_and_lower_faces_from_the_field_in_its_middle_eV": [0.6, 0.77], "k_mesh": [6, 2, 1], "largest_force_eV_per_angstrom": 0.105, "relaxation_settled": true, "thickest_mixed_layer_angstrom": 0.5, "contact_atoms": 132, "contact_atoms_over_3.6_angstrom_from_the_semiconductors": 88, "structure_from_the_learned_potential": {"lattice_angstrom": [[0.0, 5.714, 0.0], [-20.01, 0.0, 0.0], [-7.76, -2.694, 40.901]], "species": ["Ni", "Ni", "Ni", "Ni", "Ni", "Ni", "Ni", "Ni", "Ni", "Ni", "Ni", "Ni", "Ge", "Ge", "Ge", "Ge", "Ge", "Ge", "Ge", "Ge", "Ge", "Ge", "Ge", "Ge", "Ni", "Ni", "Ni", "Ni", "Ni", "Ni", "Ni", "Ni", "Ni", "Ni", "Ni", "In", "In", "P", "In", "In", "P", "P", "In", "P", "P", "P", "Ga", "Ga", "P", "P", "P", "P", "Ga", "Ga", "Ga", "In", "In", "In", "In", "In", "P", "P", "P", "P", "P", "Ga", "P", "Ga", "P", "Ga", "P", "Ga", "P", "Ga", "P", "P", "In", "P", "In", "P", "In", "P", "In", "P", "In", "Ga", "P", "Ga", "P", "Ga", "P", "Ga", "P", "Ga", "P", "P", "In", "P", "In", "P", "In", "P", "In", "P", "In", "Ga", "P", "Ga", "P", "Ga", "P", "Ga", "P", "Ga", "P", "P", "In", "P", "In", "P", "In", "P", "In", "P", "In", "Ga", "P", "Ga", "P", "Ga", "P", "Ga", "P", "Ga", "P", "P", "P", "P", "P", "P", "In", "In", "In", "In", "In", "Ga", "Ga", "Ga", "P", "P", "P", "Ga", "Ga", "P", "P", "Ni", "In", "P", "P", "In", "P", "P", "In", "In", "In", "P", "Ni", "Ni", "Ni", "Ni", "Ni", "Ni", "Ni", "Ni", "Ni", "Ni", "Ni", "Ni", "Ge", "Ge", "Ge", "Ge", "Ge", "Ge", "Ge", "Ge", "Ge", "Ge", "Ge", "Ge", "Ni", "Ni", "Ni", "Ni", "Ni", "Ni", "Ni", "Ni", "Ni", "Ni", "Ni", "Ni", "Ge", "Ge", "Ge", "Ge", "Ge", "Ge", "Ge", "Ge", "Ge", "Ge", "Ge", "Ge", "Ni", "Ni", "Ni", "Ni", "Ni", "Ni", "Ni", "Ni", "Ni", "Ni", "Ni", "Ni", "Ge", "Ge", "Ge", "Ge", "Ge", "Ge", "Ge", "Ge", "Ge", "Ge", "Ge", "Ge", "Ni", "Ni", "Ni", "Ni", "Ni", "Ni", "Ni", "Ni", "Ni", "Ni", "Ni", "Ni", "Ge", "Ge", "Ge", "Ge", "Ge", "Ge", "Ge", "Ge", "Ge", "Ge", "Ge", "Ge"], "cartesian_positions_angstrom": [[-10.76, 2.786, -16.44], [-17.226, 2.79, -16.438], [-13.984, 2.778, -16.495], [-0.591, 2.791, -16.319], [-7.406, 2.783, -16.318], [-4.007, 2.768, -16.224], [-9.099, 0.64, -16.302], [-18.896, 0.64, -16.296], [-12.402, 0.661, -16.353], [-15.57, 0.661, -16.349], [-2.3, 0.596, -16.146], [-5.707, 0.596, -16.148], [-9.127, 4.106, -15.399], [-18.87, 4.102, -15.4], [-12.437, 4.114, -15.442], [-15.54, 4.11, -15.441], [-2.261, 4.033, -15.223], [-5.744, 4.034, -15.22], [-0.544, 1.245, -14.564], [-7.454, 1.247, -14.557], [-10.796, 1.332, -14.604], [-17.196, 1.324, -14.608], [-13.989, 1.399, -14.594], [-4.003, 1.184, -14.448], [-10.816, 3.62, -13.816], [-17.172, 3.62, -13.824], [-12.411, 5.619, -13.753], [-15.57, 5.623, -13.758], [-18.836, 5.646, -13.682], [-7.614, 3.48, -13.664], [-9.166, 5.646, -13.674], [-0.383, 3.483, -13.671], [-3.999, 3.455, -13.625], [-5.803, 5.57, -13.469], [-2.198, 5.573, -13.474], [-2.164, 2.317, -12.238], [-5.83, 2.317, -12.235], [-3.998, 5.089, -12.233], [-18.579, 2.277, -12.234], [-9.423, 2.276, -12.22], [-7.632, 5.077, -12.225], [-0.363, 5.081, -12.233], [-13.997, 2.661, -12.138], [-11.968, 4.278, -12.079], [-16.024, 4.283, -12.086], [-14.0, 1.172, -10.077], [-16.054, 5.6, -10.08], [-11.951, 5.6, -10.076], [-18.057, 1.255, -10.004], [-9.944, 1.25, -9.997], [-5.961, 1.39, -9.902], [-2.028, 1.391, -9.904], [-3.995, 5.78, -9.935], [-7.907, 5.726, -9.929], [-0.084, 5.726, -9.936], [-14.004, 2.785, -8.08], [-17.989, 2.848, -8.024], [-10.018, 2.849, -8.022], [-5.985, 2.922, -7.934], [-2.008, 2.922, -7.935], [-15.994, 4.382, -8.018], [-12.013, 4.381, -8.015], [-3.997, 4.444, -7.989], [-20.0, 4.396, -7.99], [-8.004, 4.394, -7.987], [-16.008, 0.0, -6.003], [-18.009, 1.308, -6.003], [-12.006, 0.0, -6.003], [-14.007, 1.308, -6.003], [-8.004, 0.0, -6.003], [-10.005, 1.308, -6.003], [-4.002, 0.0, -6.003], [-6.003, 1.308, -6.003], [0.0, 0.0, -6.003], [-2.001, 1.308, -6.003], [-16.008, 4.406, -4.002], [-18.009, 2.857, -4.002], [-12.006, 4.406, -4.002], [-14.007, 2.857, -4.002], [-8.004, 4.406, -4.002], [-10.005, 2.857, -4.002], [-4.002, 4.406, -4.002], [-6.003, 2.857, -4.002], [0.0, 4.406, -4.002], [-2.001, 2.857, -4.002], [-16.008, 0.0, -2.001], [-18.009, 1.308, -2.001], [-12.006, 0.0, -2.001], [-14.007, 1.308, -2.001], [-8.004, 0.0, -2.001], [-10.005, 1.308, -2.001], [-4.002, 0.0, -2.001], [-6.003, 1.308, -2.001], [0.0, 0.0, -2.001], [-2.001, 1.308, -2.001], [-16.008, 4.406, 0.0], [-18.009, 2.857, 0.0], [-12.006, 4.406, 0.0], [-14.007, 2.857, 0.0], [-8.004, 4.406, 0.0], [-10.005, 2.857, 0.0], [-4.002, 4.406, 0.0], [-6.003, 2.857, 0.0], [0.0, 4.406, 0.0], [-2.001, 2.857, 0.0], [-16.008, 0.0, 2.001], [-18.009, 1.308, 2.001], [-12.006, 0.0, 2.001], [-14.007, 1.308, 2.001], [-8.004, 0.0, 2.001], [-10.005, 1.308, 2.001], [-4.002, 0.0, 2.001], [-6.003, 1.308, 2.001], [0.0, 0.0, 2.001], [-2.001, 1.308, 2.001], [-16.008, 4.406, 4.002], [-18.009, 2.857, 4.002], [-12.006, 4.406, 4.002], [-14.007, 2.857, 4.002], [-8.004, 4.406, 4.002], [-10.005, 2.857, 4.002], [-4.002, 4.406, 4.002], [-6.003, 2.857, 4.002], [0.0, 4.406, 4.002], [-2.001, 2.857, 4.002], [-16.008, 0.0, 6.003], [-18.009, 1.308, 6.003], [-12.006, 0.0, 6.003], [-14.007, 1.308, 6.003], [-8.004, 0.0, 6.003], [-10.005, 1.308, 6.003], [-4.002, 0.0, 6.003], [-6.003, 1.308, 6.003], [0.0, 0.0, 6.003], [-2.001, 1.308, 6.003], [-7.968, 4.342, 7.98], [-16.001, 4.378, 7.992], [-0.017, 4.476, 8.007], [-4.019, 4.42, 8.013], [-12.019, 4.363, 8.013], [-1.998, 2.942, 7.929], [-18.053, 2.937, 7.927], [-5.979, 2.807, 8.036], [-9.995, 2.835, 8.02], [-13.997, 2.801, 8.059], [-16.172, 5.75, 9.893], [-3.94, 5.765, 9.966], [-0.045, 5.825, 9.962], [-18.088, 1.431, 9.911], [-9.99, 1.122, 9.901], [-2.005, 1.441, 9.921], [-7.967, 5.526, 10.023], [-11.964, 5.526, 10.074], [-6.0, 1.261, 10.055], [-14.118, 1.212, 10.11], [-13.661, 5.482, 11.837], [-9.396, 2.013, 12.112], [-8.166, 4.37, 12.154], [-16.295, 5.077, 12.18], [-14.714, 2.567, 12.168], [-11.852, 4.257, 12.175], [-3.666, 5.197, 12.273], [-18.258, 2.382, 12.245], [-5.438, 2.383, 12.266], [-1.864, 2.422, 12.25], [-0.003, 5.227, 12.284], [-18.176, 5.682, 13.487], [-1.823, 5.7, 13.507], [-10.134, 3.936, 13.58], [-0.033, 3.573, 13.648], [-3.632, 3.606, 13.705], [-5.203, 5.789, 13.711], [-8.491, 5.845, 13.736], [-11.758, 5.832, 13.744], [-16.543, 3.608, 13.737], [-15.032, 5.831, 13.784], [-13.293, 3.823, 13.795], [-6.886, 3.788, 13.818], [-13.343, 1.542, 14.568], [-0.025, 1.311, 14.478], [-6.856, 1.483, 14.614], [-10.158, 1.538, 14.666], [-3.484, 1.373, 14.604], [-16.684, 1.426, 14.671], [-1.775, 4.167, 15.254], [-18.351, 4.201, 15.28], [-8.537, 4.299, 15.452], [-11.676, 4.32, 15.459], [-14.976, 4.259, 15.45], [-5.194, 4.24, 15.418], [-1.735, 0.733, 16.184], [-18.398, 0.75, 16.225], [-8.503, 0.833, 16.362], [-14.97, 0.816, 16.335], [-11.754, 0.839, 16.393], [-5.179, 0.789, 16.315], [-0.05, 2.902, 16.265], [-3.46, 2.935, 16.34], [-13.322, 2.961, 16.458], [-6.87, 2.955, 16.437], [-16.693, 2.956, 16.395], [-10.117, 2.954, 16.508], [-13.373, 5.222, 17.495], [-16.7, 5.231, 17.374], [-0.061, 5.173, 17.298], [-3.44, 5.221, 17.329], [-6.836, 5.235, 17.45], [-10.118, 5.232, 17.524], [-11.753, 2.328, 18.184], [-15.034, 2.34, 18.083], [-18.399, 2.326, 17.97], [-1.737, 2.32, 17.926], [-5.136, 2.355, 18.028], [-8.466, 2.329, 18.152], [-11.756, 5.808, 19.205], [-15.066, 5.808, 19.111], [-18.395, 5.801, 18.99], [-1.736, 5.798, 18.953], [-5.112, 5.817, 19.031], [-8.459, 5.812, 19.172], [-13.411, 3.656, 19.21], [-16.728, 3.643, 19.088], [-0.065, 3.622, 19.015], [-3.412, 3.631, 19.027], [-6.791, 3.651, 19.151], [-10.106, 3.655, 19.237], [-13.425, 1.402, 20.239], [-16.746, 1.4, 20.122], [-0.067, 1.382, 20.021], [-3.409, 1.381, 20.035], [-6.764, 1.395, 20.173], [-10.106, 1.404, 20.271], [-11.768, 4.258, 20.925], [-15.094, 4.256, 20.841], [-18.414, 4.253, 20.71], [-1.737, 4.239, 20.663], [-5.079, 4.258, 20.737], [-8.432, 4.251, 20.887], [-11.771, 0.784, 21.944], [-15.1, 0.789, 21.865], [-18.431, 0.792, 21.742], [-1.736, 0.775, 21.685], [-5.051, 0.791, 21.758], [-8.42, 0.786, 21.892], [-13.437, 2.95, 21.964], [-16.781, 2.95, 21.849], [-0.072, 2.942, 21.728], [-3.402, 2.944, 21.739], [-6.72, 2.959, 21.877], [-10.103, 2.954, 21.986], [-13.444, 5.187, 23.002], [-16.798, 5.198, 22.864], [-0.086, 5.167, 22.748], [-3.387, 5.171, 22.756], [-6.705, 5.214, 22.879], [-10.088, 5.197, 23.011], [-11.768, 2.348, 23.666], [-15.136, 2.365, 23.583], [-18.493, 2.366, 23.461], [-1.736, 2.359, 23.374], [-4.999, 2.373, 23.471], [-8.381, 2.377, 23.589]]}, "structure_relaxed_in_r2scan": {"lattice_angstrom": [[0.0, 5.714, 0.0], [-20.01, 0.0, 0.0], [-7.772, -2.736, 40.92]], "species": ["Ni", "Ni", "Ni", "Ni", "Ni", "Ni", "Ni", "Ni", "Ni", "Ni", "Ni", "Ni", "Ge", "Ge", "Ge", "Ge", "Ge", "Ge", "Ge", "Ge", "Ge", "Ge", "Ge", "Ge", "Ni", "Ni", "Ni", "Ni", "Ni", "Ni", "Ni", "Ni", "Ni", "Ni", "Ni", "In", "In", "P", "In", "In", "P", "P", "In", "P", "P", "P", "Ga", "Ga", "P", "P", "P", "P", "Ga", "Ga", "Ga", "In", "In", "In", "In", "In", "P", "P", "P", "P", "P", "Ga", "P", "Ga", "P", "Ga", "P", "Ga", "P", "Ga", "P", "P", "In", "P", "In", "P", "In", "P", "In", "P", "In", "Ga", "P", "Ga", "P", "Ga", "P", "Ga", "P", "Ga", "P", "P", "In", "P", "In", "P", "In", "P", "In", "P", "In", "Ga", "P", "Ga", "P", "Ga", "P", "Ga", "P", "Ga", "P", "P", "In", "P", "In", "P", "In", "P", "In", "P", "In", "Ga", "P", "Ga", "P", "Ga", "P", "Ga", "P", "Ga", "P", "P", "P", "P", "P", "P", "In", "In", "In", "In", "In", "Ga", "Ga", "Ga", "P", "P", "P", "Ga", "Ga", "P", "P", "Ni", "In", "P", "P", "In", "P", "P", "In", "In", "In", "P", "Ni", "Ni", "Ni", "Ni", "Ni", "Ni", "Ni", "Ni", "Ni", "Ni", "Ni", "Ni", "Ge", "Ge", "Ge", "Ge", "Ge", "Ge", "Ge", "Ge", "Ge", "Ge", "Ge", "Ge", "Ni", "Ni", "Ni", "Ni", "Ni", "Ni", "Ni", "Ni", "Ni", "Ni", "Ni", "Ni", "Ge", "Ge", "Ge", "Ge", "Ge", "Ge", "Ge", "Ge", "Ge", "Ge", "Ge", "Ge", "Ni", "Ni", "Ni", "Ni", "Ni", "Ni", "Ni", "Ni", "Ni", "Ni", "Ni", "Ni", "Ge", "Ge", "Ge", "Ge", "Ge", "Ge", "Ge", "Ge", "Ge", "Ge", "Ge", "Ge", "Ni", "Ni", "Ni", "Ni", "Ni", "Ni", "Ni", "Ni", "Ni", "Ni", "Ni", "Ni", "Ge", "Ge", "Ge", "Ge", "Ge", "Ge", "Ge", "Ge", "Ge", "Ge", "Ge", "Ge"], "cartesian_positions_angstrom": [[-10.789, 2.822, -16.436], [-17.204, 2.827, -16.441], [-13.971, 2.786, -16.468], [-0.597, 2.802, -16.3], [-7.41, 2.804, -16.296], [-4.006, 2.776, -16.2], [-9.127, 0.68, -16.291], [-18.886, 0.671, -16.3], [-12.406, 0.694, -16.357], [-15.55, 0.691, -16.359], [-2.315, 0.631, -16.142], [-5.698, 0.63, -16.141], [-9.14, 4.142, -15.405], [-18.868, 4.13, -15.409], [-12.459, 4.164, -15.415], [-15.507, 4.152, -15.43], [-2.26, 4.073, -15.24], [-5.749, 4.072, -15.235], [-0.548, 1.264, -14.528], [-7.455, 1.267, -14.524], [-10.814, 1.376, -14.601], [-17.178, 1.362, -14.621], [-13.988, 1.377, -14.565], [-4.004, 1.208, -14.408], [-10.813, 3.647, -13.814], [-17.167, 3.638, -13.843], [-12.382, 5.65, -13.719], [-15.601, 5.644, -13.738], [-18.823, 5.684, -13.703], [-7.633, 3.509, -13.678], [-9.18, 5.686, -13.687], [-0.378, 3.51, -13.688], [-4.003, 3.478, -13.644], [-5.792, 5.58, -13.474], [-2.215, 5.581, -13.477], [-2.157, 2.334, -12.272], [-5.846, 2.337, -12.268], [-4.003, 5.046, -12.222], [-18.586, 2.281, -12.261], [-9.416, 2.271, -12.237], [-7.652, 5.085, -12.241], [-0.345, 5.089, -12.256], [-14.008, 2.694, -12.099], [-11.958, 4.256, -12.063], [-16.054, 4.263, -12.076], [-14.008, 1.155, -10.07], [-16.071, 5.605, -10.084], [-11.947, 5.602, -10.077], [-18.074, 1.263, -10.017], [-9.941, 1.256, -10.0], [-5.966, 1.389, -9.929], [-2.037, 1.389, -9.932], [-4.002, 5.774, -9.919], [-7.913, 5.721, -9.922], [-0.089, 5.723, -9.933], [-14.01, 2.783, -8.092], [-17.999, 2.842, -8.033], [-10.018, 2.845, -8.028], [-5.99, 2.906, -7.95], [-2.011, 2.906, -7.951], [-16.003, 4.38, -8.016], [-12.016, 4.379, -8.012], [-4.001, 4.43, -7.975], [-20.008, 4.391, -7.98], [-8.005, 4.387, -7.975], [-16.008, 0.0, -6.003], [-18.009, 1.308, -6.003], [-12.006, 0.0, -6.003], [-14.007, 1.308, -6.003], [-8.004, 0.0, -6.003], [-10.005, 1.308, -6.003], [-4.002, 0.0, -6.003], [-6.003, 1.308, -6.003], [0.0, 0.0, -6.003], [-2.001, 1.308, -6.003], [-16.008, 4.406, -4.002], [-18.009, 2.857, -4.002], [-12.006, 4.406, -4.002], [-14.007, 2.857, -4.002], [-8.004, 4.406, -4.002], [-10.005, 2.857, -4.002], [-4.002, 4.406, -4.002], [-6.003, 2.857, -4.002], [0.0, 4.406, -4.002], [-2.001, 2.857, -4.002], [-16.008, 0.0, -2.001], [-18.009, 1.308, -2.001], [-12.006, 0.0, -2.001], [-14.007, 1.308, -2.001], [-8.004, 0.0, -2.001], [-10.005, 1.308, -2.001], [-4.002, 0.0, -2.001], [-6.003, 1.308, -2.001], [0.0, 0.0, -2.001], [-2.001, 1.308, -2.001], [-16.008, 4.406, 0.0], [-18.009, 2.857, 0.0], [-12.006, 4.406, 0.0], [-14.007, 2.857, 0.0], [-8.004, 4.406, 0.0], [-10.005, 2.857, 0.0], [-4.002, 4.406, 0.0], [-6.003, 2.857, 0.0], [0.0, 4.406, 0.0], [-2.001, 2.857, 0.0], [-16.008, 0.0, 2.001], [-18.009, 1.308, 2.001], [-12.006, 0.0, 2.001], [-14.007, 1.308, 2.001], [-8.004, 0.0, 2.001], [-10.005, 1.308, 2.001], [-4.002, 0.0, 2.001], [-6.003, 1.308, 2.001], [0.0, 0.0, 2.001], [-2.001, 1.308, 2.001], [-16.008, 4.406, 4.002], [-18.009, 2.857, 4.002], [-12.006, 4.406, 4.002], [-14.007, 2.857, 4.002], [-8.004, 4.406, 4.002], [-10.005, 2.857, 4.002], [-4.002, 4.406, 4.002], [-6.003, 2.857, 4.002], [0.0, 4.406, 4.002], [-2.001, 2.857, 4.002], [-16.008, 0.0, 6.003], [-18.009, 1.308, 6.003], [-12.006, 0.0, 6.003], [-14.007, 1.308, 6.003], [-8.004, 0.0, 6.003], [-10.005, 1.308, 6.003], [-4.002, 0.0, 6.003], [-6.003, 1.308, 6.003], [0.0, 0.0, 6.003], [-2.001, 1.308, 6.003], [-7.953, 4.339, 7.957], [-16.003, 4.386, 7.996], [-0.01, 4.459, 7.989], [-4.004, 4.413, 8.0], [-11.998, 4.382, 8.029], [-1.99, 2.922, 7.944], [-18.036, 2.924, 7.94], [-5.962, 2.803, 8.039], [-9.984, 2.839, 8.027], [-13.988, 2.811, 8.07], [-16.19, 5.752, 9.924], [-3.929, 5.755, 9.959], [-0.054, 5.81, 9.939], [-18.119, 1.438, 9.937], [-9.906, 1.165, 9.935], [-2.004, 1.44, 9.95], [-7.927, 5.547, 9.98], [-11.872, 5.553, 10.098], [-5.964, 1.277, 10.063], [-14.149, 1.226, 10.09], [-13.494, 5.65, 11.805], [-9.208, 2.017, 12.166], [-8.152, 4.462, 12.143], [-16.424, 5.159, 12.26], [-14.727, 2.475, 12.203], [-11.844, 4.214, 12.198], [-3.684, 5.163, 12.284], [-18.241, 2.396, 12.287], [-5.425, 2.353, 12.319], [-1.884, 2.402, 12.294], [-0.041, 5.128, 12.256], [-18.278, 5.685, 13.512], [-1.83, 5.672, 13.514], [-10.135, 3.894, 13.59], [-0.056, 3.562, 13.68], [-3.638, 3.602, 13.732], [-5.219, 5.767, 13.724], [-8.535, 5.835, 13.775], [-11.765, 5.825, 13.732], [-16.49, 3.613, 13.722], [-14.944, 5.812, 13.733], [-13.308, 3.811, 13.768], [-6.97, 3.73, 13.817], [-13.325, 1.558, 14.583], [-0.057, 1.307, 14.469], [-6.886, 1.446, 14.634], [-10.193, 1.547, 14.667], [-3.494, 1.355, 14.574], [-16.65, 1.39, 14.606], [-1.791, 4.172, 15.288], [-18.34, 4.189, 15.285], [-8.579, 4.292, 15.477], [-11.676, 4.33, 15.441], [-14.964, 4.267, 15.449], [-5.227, 4.221, 15.412], [-1.742, 0.726, 16.193], [-18.389, 0.749, 16.2], [-8.549, 0.826, 16.379], [-14.964, 0.812, 16.332], [-11.767, 0.842, 16.401], [-5.194, 0.773, 16.31], [-0.055, 2.882, 16.256], [-3.481, 2.91, 16.329], [-13.305, 2.965, 16.472], [-6.894, 2.94, 16.431], [-16.687, 2.926, 16.359], [-10.162, 2.94, 16.538], [-13.381, 5.221, 17.512], [-16.703, 5.22, 17.363], [-0.05, 5.188, 17.309], [-3.451, 5.22, 17.337], [-6.855, 5.226, 17.452], [-10.148, 5.228, 17.56], [-11.771, 2.322, 18.213], [-15.045, 2.347, 18.064], [-18.386, 2.326, 17.951], [-1.744, 2.327, 17.92], [-5.154, 2.349, 18.022], [-8.485, 2.33, 18.152], [-11.785, 5.8, 19.236], [-15.087, 5.814, 19.122], [-18.373, 5.805, 19.007], [-1.747, 5.8, 18.963], [-5.132, 5.809, 19.042], [-8.461, 5.808, 19.185], [-13.44, 3.652, 19.235], [-16.723, 3.647, 19.105], [-0.058, 3.625, 19.02], [-3.432, 3.626, 19.03], [-6.812, 3.644, 19.168], [-10.114, 3.644, 19.277], [-13.455, 1.4, 20.251], [-16.752, 1.409, 20.135], [-0.063, 1.372, 20.01], [-3.425, 1.378, 20.032], [-6.768, 1.392, 20.183], [-10.116, 1.388, 20.279], [-11.789, 4.246, 20.949], [-15.111, 4.267, 20.863], [-18.412, 4.25, 20.722], [-1.747, 4.23, 20.662], [-5.091, 4.243, 20.746], [-8.435, 4.25, 20.908], [-11.792, 0.783, 21.944], [-15.119, 0.794, 21.882], [-18.442, 0.787, 21.741], [-1.743, 0.771, 21.673], [-5.061, 0.789, 21.773], [-8.428, 0.788, 21.9], [-13.467, 2.954, 21.973], [-16.791, 2.956, 21.863], [-0.08, 2.933, 21.717], [-3.406, 2.938, 21.742], [-6.728, 2.96, 21.896], [-10.11, 2.955, 21.978], [-13.462, 5.191, 23.038], [-16.815, 5.208, 22.907], [-0.102, 5.165, 22.76], [-3.38, 5.172, 22.776], [-6.717, 5.215, 22.912], [-10.104, 5.193, 23.038], [-11.782, 2.344, 23.669], [-15.153, 2.371, 23.608], [-18.517, 2.358, 23.469], [-1.735, 2.352, 23.37], [-4.994, 2.369, 23.49], [-8.407, 2.377, 23.606]]}}, {"contact_face": "(100)", "contact_strains_percent": [0.2, -5.0], "area_angstrom2": 114.3, "formula": "Ga35Ge60In35Ni75P71", "electron_barrier_eV": 0.73, "hole_barrier_eV": 1.01, "interface_energy_J_per_m2": 1.07, "k_mesh": [4, 2, 1], "largest_force_eV_per_angstrom": 0.075, "relaxation_settled": true, "thickest_mixed_layer_angstrom": 1.0, "contact_atoms": 135, "contact_atoms_over_3.6_angstrom_from_the_semiconductors": 85, "structure_from_the_learned_potential": {"lattice_angstrom": [[-8.004, 5.714, 0.0], [-4.002, -11.427, 0.0], [-0.411, -2.878, 43.159]], "species": ["Ni", "Ni", "Ni", "Ni", "Ni", "Ni", "Ni", "Ni", "Ni", "Ni", "Ni", "Ni", "Ge", "Ge", "Ge", "Ge", "Ge", "Ge", "Ge", "Ge", "Ge", "Ge", "Ge", "Ge", "Ni", "Ni", "Ni", "Ni", "Ni", "Ni", "Ni", "Ni", "Ni", "Ni", "Ni", "Ni", "P", "P", "P", "Ni", "P", "P", "P", "Ga", "Ga", "Ga", "Ga", "Ga", "In", "In", "In", "In", "P", "In", "P", "P", "P", "P", "P", "P", "P", "P", "Ga", "P", "Ga", "Ga", "Ga", "Ga", "In", "In", "In", "In", "In", "P", "P", "P", "P", "P", "Ga", "P", "Ga", "P", "Ga", "P", "Ga", "P", "Ga", "P", "P", "In", "P", "In", "P", "In", "P", "In", "P", "In", "Ga", "P", "Ga", "P", "Ga", "P", "Ga", "P", "Ga", "P", "P", "In", "P", "In", "P", "In", "P", "In", "P", "In", "Ga", "P", "Ga", "P", "Ga", "P", "Ga", "P", "Ga", "P", "P", "In", "P", "In", "P", "In", "P", "In", "P", "In", "Ga", "P", "Ga", "P", "Ga", "P", "Ga", "P", "Ga", "P", "P", "P", "P", "P", "P", "In", "In", "In", "In", "In", "Ga", "P", "Ga", "P", "Ga", "Ga", "Ga", "P", "P", "P", "Ni", "P", "In", "P", "P", "P", "In", "Ni", "In", "P", "In", "In", "Ni", "Ni", "Ni", "Ni", "Ni", "Ni", "Ni", "Ni", "Ni", "Ni", "Ni", "Ni", "Ge", "Ge", "Ge", "Ge", "Ge", "Ge", "Ge", "Ge", "Ge", "Ge", "Ge", "Ge", "Ni", "Ni", "Ni", "Ni", "Ni", "Ni", "Ni", "Ni", "Ni", "Ni", "Ni", "Ni", "Ge", "Ge", "Ge", "Ge", "Ge", "Ge", "Ge", "Ge", "Ge", "Ge", "Ge", "Ge", "Ni", "Ni", "Ni", "Ni", "Ni", "Ni", "Ni", "Ni", "Ni", "Ni", "Ni", "Ni", "Ge", "Ge", "Ge", "Ge", "Ge", "Ge", "Ge", "Ge", "Ge", "Ge", "Ge", "Ge", "Ni", "Ni", "Ni", "Ni", "Ni", "Ni", "Ni", "Ni", "Ni", "Ni", "Ni", "Ni", "Ge", "Ge", "Ge", "Ge", "Ge", "Ge", "Ge", "Ge", "Ge", "Ge", "Ge", "Ge"], "cartesian_positions_angstrom": [[-8.793, -4.838, -18.544], [-8.182, 1.813, -18.476], [-3.529, -8.53, -18.482], [-2.808, -1.947, -18.462], [-11.379, -5.696, -18.504], [-8.688, -7.69, -18.412], [-5.449, -2.834, -18.364], [-2.764, -4.659, -18.374], [-6.114, -9.492, -18.352], [-5.451, -0.129, -18.327], [-8.012, -0.974, -18.351], [-6.158, -6.88, -18.317], [-8.662, 3.898, -17.509], [-9.418, -2.815, -17.477], [-6.721, -4.812, -17.449], [-6.116, 1.954, -17.428], [-4.049, -6.454, -17.415], [-3.3, 0.039, -17.281], [-9.617, -6.126, -16.873], [-4.298, -9.926, -16.855], [-9.011, 0.543, -16.689], [-3.704, -3.062, -16.641], [-7.148, -8.199, -16.477], [-6.313, -1.342, -16.429], [-7.661, 5.174, -15.881], [-5.801, -3.546, -15.847], [-8.619, -1.553, -15.755], [-5.027, 0.612, -15.732], [-3.124, -5.1, -15.711], [-7.907, 2.51, -15.704], [-5.351, 3.281, -15.701], [-8.316, -4.229, -15.66], [-2.132, -1.51, -15.65], [-3.385, -7.682, -15.58], [-5.67, -6.287, -15.552], [-2.229, 1.121, -15.497], [-1.893, -3.492, -14.689], [-5.446, -8.357, -14.59], [-10.053, -5.364, -14.558], [-3.86, -9.825, -14.549], [-9.816, -3.014, -14.504], [-6.332, 1.712, -14.329], [-6.506, -4.626, -14.144], [-3.749, -0.506, -14.169], [-8.024, -6.589, -14.167], [-7.678, -0.243, -14.08], [-0.891, -0.436, -13.876], [-4.041, -5.999, -13.813], [-6.046, -3.001, -12.12], [-2.03, -3.082, -12.093], [-6.069, 2.822, -12.061], [-5.912, -8.538, -12.028], [-4.015, -1.459, -12.02], [-9.906, -2.724, -11.975], [-8.128, 4.308, -11.883], [-7.87, -1.228, -11.899], [-8.012, -7.162, -11.88], [-3.949, -6.962, -11.717], [-2.014, 1.254, -10.098], [-10.005, -4.424, -10.09], [-5.982, 1.305, -10.02], [-6.014, -4.409, -9.999], [-4.027, -0.057, -10.051], [-1.972, -4.451, -9.976], [-8.025, 5.691, -9.989], [-8.003, -5.727, -9.985], [-7.94, -0.002, -9.9], [-4.0, -5.658, -9.81], [-6.029, -8.613, -8.046], [-10.006, -2.893, -8.033], [-5.982, 2.853, -8.008], [-1.978, -2.84, -8.008], [-5.999, -2.851, -7.998], [-3.992, -1.308, -8.019], [-7.998, -7.021, -7.996], [-7.979, 4.414, -7.992], [-8.009, -1.334, -7.964], [-4.015, -7.071, -7.943], [-8.004, -5.714, -6.003], [-6.003, 1.308, -6.003], [-8.004, 0.0, -6.003], [-10.005, -4.406, -6.003], [-4.002, -5.714, -6.003], [-2.001, 1.308, -6.003], [-4.002, 0.0, -6.003], [-6.003, -4.406, -6.003], [0.0, 0.0, -6.003], [-2.001, -4.406, -6.003], [-8.004, -7.021, -4.002], [-6.003, 2.857, -4.002], [-8.004, -1.308, -4.002], [-10.005, -2.857, -4.002], [-4.002, -7.021, -4.002], [-6.003, -8.57, -4.002], [-4.002, -1.308, -4.002], [-6.003, -2.857, -4.002], [-8.004, 4.406, -4.002], [-2.001, -2.857, -4.002], [-8.004, -5.714, -2.001], [-6.003, 1.308, -2.001], [-8.004, 0.0, -2.001], [-10.005, -4.406, -2.001], [-4.002, -5.714, -2.001], [-2.001, 1.308, -2.001], [-4.002, 0.0, -2.001], [-6.003, -4.406, -2.001], [0.0, 0.0, -2.001], [-2.001, -4.406, -2.001], [-8.004, -7.021, 0.0], [-6.003, 2.857, 0.0], [-8.004, -1.308, 0.0], [-10.005, -2.857, 0.0], [-4.002, -7.021, 0.0], [-6.003, -8.57, 0.0], [-4.002, -1.308, 0.0], [-6.003, -2.857, 0.0], [-8.004, 4.406, 0.0], [-2.001, -2.857, 0.0], [-8.004, -5.714, 2.001], [-6.003, 1.308, 2.001], [-8.004, 0.0, 2.001], [-10.005, -4.406, 2.001], [-4.002, -5.714, 2.001], [-2.001, 1.308, 2.001], [-4.002, 0.0, 2.001], [-6.003, -4.406, 2.001], [0.0, 0.0, 2.001], [-2.001, -4.406, 2.001], [-8.004, -7.021, 4.002], [-6.003, 2.857, 4.002], [-8.004, -1.308, 4.002], [-10.005, -2.857, 4.002], [-4.002, -7.021, 4.002], [-6.003, -8.57, 4.002], [-4.002, -1.308, 4.002], [-6.003, -2.857, 4.002], [-8.004, 4.406, 4.002], [-2.001, -2.857, 4.002], [-8.004, -5.714, 6.003], [-6.003, 1.308, 6.003], [-8.004, 0.0, 6.003], [-10.005, -4.406, 6.003], [-4.002, -5.714, 6.003], [-2.001, 1.308, 6.003], [-4.002, 0.0, 6.003], [-6.003, -4.406, 6.003], [0.0, 0.0, 6.003], [-2.001, -4.406, 6.003], [-8.02, -1.437, 7.902], [-7.994, -7.007, 7.983], [-3.957, -7.077, 7.995], [-8.031, 4.463, 8.006], [-3.997, -1.295, 8.022], [-6.013, 2.941, 7.934], [-1.994, -2.816, 7.985], [-5.997, -8.546, 8.005], [-5.961, -2.892, 8.046], [-10.01, -2.968, 8.076], [-8.093, -0.102, 9.795], [-6.183, 1.254, 9.767], [-3.954, -5.754, 9.944], [-1.995, -4.428, 9.904], [-4.159, 0.054, 9.966], [-7.897, -5.794, 10.018], [-7.968, 5.662, 10.04], [-5.93, -4.458, 10.033], [-9.943, -4.535, 10.108], [-2.564, 1.792, 10.246], [-1.794, 0.299, 11.611], [-7.853, -1.064, 11.97], [-6.188, 2.286, 11.987], [-8.329, 4.437, 12.114], [-3.647, -6.598, 12.176], [-7.584, -6.861, 12.169], [-1.796, -3.633, 12.281], [-3.463, 2.343, 12.243], [-4.814, -8.917, 12.454], [-3.839, -0.166, 12.456], [-9.763, -3.788, 12.555], [-5.723, -3.907, 12.548], [-5.763, -1.224, 12.643], [-9.686, -1.046, 13.173], [-5.592, -6.492, 13.308], [-7.552, 0.518, 13.439], [-2.207, -1.15, 13.613], [-7.73, -2.604, 13.582], [-3.488, -4.966, 13.731], [-7.935, 5.868, 13.747], [-5.063, 3.747, 13.749], [-7.864, 3.075, 13.797], [-7.768, -5.399, 13.864], [-5.078, 0.933, 13.915], [-3.769, -2.749, 14.566], [-6.997, -7.806, 14.764], [-9.878, -5.712, 14.762], [-9.363, 0.819, 14.814], [-6.303, -1.009, 14.855], [-4.512, -9.5, 15.102], [-9.412, -2.261, 15.329], [-3.31, 0.551, 15.365], [-6.142, 2.435, 15.386], [-6.845, -3.98, 15.431], [-4.277, -6.306, 15.44], [-0.767, -1.313, 15.506], [-8.833, -7.156, 16.422], [-8.117, -0.471, 16.433], [-6.41, -6.2, 16.434], [-5.352, -2.441, 16.465], [-2.955, -4.245, 16.418], [-8.279, 2.254, 16.412], [-2.899, -1.525, 16.457], [-11.415, -5.307, 16.54], [-8.933, -4.384, 16.518], [-5.495, 0.386, 16.531], [-6.222, -9.061, 16.587], [-3.437, -8.196, 16.603], [-4.998, -4.514, 17.51], [-1.58, 0.304, 17.581], [-10.252, -0.58, 17.503], [-6.92, 4.052, 17.548], [-7.596, -2.521, 17.544], [-4.328, 2.243, 17.571], [-4.56, -1.096, 18.199], [-5.27, -7.682, 18.171], [-1.943, -3.031, 18.137], [-10.558, -3.978, 18.254], [-7.274, 0.825, 18.155], [-7.994, -5.876, 18.198], [-5.877, -2.966, 19.195], [-2.552, 1.834, 19.197], [-3.232, -4.865, 19.192], [-7.86, 5.595, 19.232], [-8.562, -1.028, 19.211], [-5.253, 3.704, 19.261], [-2.449, -1.001, 19.276], [-3.148, -7.606, 19.242], [-7.848, 2.837, 19.283], [-8.455, -3.827, 19.294], [-5.188, 0.945, 19.271], [-5.874, -5.698, 19.288], [-3.773, -2.819, 20.262], [-4.436, -9.465, 20.257], [-9.131, 0.996, 20.301], [-9.779, -5.674, 20.338], [-6.447, -0.925, 20.266], [-7.121, -7.564, 20.278], [-3.432, 0.526, 20.894], [-4.118, -6.132, 20.927], [-0.777, -1.37, 20.96], [-9.452, -2.328, 20.932], [-6.122, 2.391, 20.971], [-6.774, -4.224, 20.964], [-5.476, -2.406, 21.952], [-6.136, -9.048, 21.935], [-2.853, -4.271, 21.965], [-11.523, -5.189, 21.983], [-8.141, -0.52, 21.955], [-8.797, -7.192, 21.974], [-2.913, -1.511, 21.987], [-3.566, -8.177, 21.996], [-8.24, 2.292, 22.014], [-8.894, -4.363, 22.025], [-5.512, 0.321, 21.992], [-6.219, -6.294, 22.008], [-4.956, -4.443, 23.069], [-1.65, 0.332, 23.03], [-10.28, -0.611, 23.012], [-6.936, 4.189, 22.996], [-7.562, -2.556, 23.081], [-4.211, 2.166, 23.036], [-4.594, -1.18, 23.703], [-5.279, -7.763, 23.688], [-1.953, -2.965, 23.673], [-10.571, -3.881, 23.696], [-7.218, 0.78, 23.634], [-7.917, -5.858, 23.668]]}, "structure_relaxed_in_r2scan": {"lattice_angstrom": [[-8.004, 5.714, 0.0], [-4.002, -11.427, 0.0], [-0.409, -2.893, 43.204]], "species": ["Ni", "Ni", "Ni", "Ni", "Ni", "Ni", "Ni", "Ni", "Ni", "Ni", "Ni", "Ni", "Ge", "Ge", "Ge", "Ge", "Ge", "Ge", "Ge", "Ge", "Ge", "Ge", "Ge", "Ge", "Ni", "Ni", "Ni", "Ni", "Ni", "Ni", "Ni", "Ni", "Ni", "Ni", "Ni", "Ni", "P", "P", "P", "Ni", "P", "P", "P", "Ga", "Ga", "Ga", "Ga", "Ga", "In", "In", "In", "In", "P", "In", "P", "P", "P", "P", "P", "P", "P", "P", "Ga", "P", "Ga", "Ga", "Ga", "Ga", "In", "In", "In", "In", "In", "P", "P", "P", "P", "P", "Ga", "P", "Ga", "P", "Ga", "P", "Ga", "P", "Ga", "P", "P", "In", "P", "In", "P", "In", "P", "In", "P", "In", "Ga", "P", "Ga", "P", "Ga", "P", "Ga", "P", "Ga", "P", "P", "In", "P", "In", "P", "In", "P", "In", "P", "In", "Ga", "P", "Ga", "P", "Ga", "P", "Ga", "P", "Ga", "P", "P", "In", "P", "In", "P", "In", "P", "In", "P", "In", "Ga", "P", "Ga", "P", "Ga", "P", "Ga", "P", "Ga", "P", "P", "P", "P", "P", "P", "In", "In", "In", "In", "In", "Ga", "P", "Ga", "P", "Ga", "Ga", "Ga", "P", "P", "P", "Ni", "P", "In", "P", "P", "P", "In", "Ni", "In", "P", "In", "In", "Ni", "Ni", "Ni", "Ni", "Ni", "Ni", "Ni", "Ni", "Ni", "Ni", "Ni", "Ni", "Ge", "Ge", "Ge", "Ge", "Ge", "Ge", "Ge", "Ge", "Ge", "Ge", "Ge", "Ge", "Ni", "Ni", "Ni", "Ni", "Ni", "Ni", "Ni", "Ni", "Ni", "Ni", "Ni", "Ni", "Ge", "Ge", "Ge", "Ge", "Ge", "Ge", "Ge", "Ge", "Ge", "Ge", "Ge", "Ge", "Ni", "Ni", "Ni", "Ni", "Ni", "Ni", "Ni", "Ni", "Ni", "Ni", "Ni", "Ni", "Ge", "Ge", "Ge", "Ge", "Ge", "Ge", "Ge", "Ge", "Ge", "Ge", "Ge", "Ge", "Ni", "Ni", "Ni", "Ni", "Ni", "Ni", "Ni", "Ni", "Ni", "Ni", "Ni", "Ni", "Ge", "Ge", "Ge", "Ge", "Ge", "Ge", "Ge", "Ge", "Ge", "Ge", "Ge", "Ge"], "cartesian_positions_angstrom": [[-8.8, -4.84, -18.548], [-8.192, 1.79, -18.471], [-3.539, -8.556, -18.481], [-2.834, -1.96, -18.453], [-11.362, -5.695, -18.518], [-8.689, -7.682, -18.425], [-5.47, -2.8, -18.365], [-2.768, -4.655, -18.369], [-6.131, -9.468, -18.389], [-5.469, -0.106, -18.33], [-8.018, -0.959, -18.349], [-6.194, -6.854, -18.32], [-8.663, 3.898, -17.518], [-9.428, -2.805, -17.464], [-6.726, -4.772, -17.42], [-6.129, 1.981, -17.409], [-4.061, -6.467, -17.439], [-3.287, 0.058, -17.3], [-9.6, -6.119, -16.864], [-4.347, -9.972, -16.878], [-9.015, 0.541, -16.636], [-3.736, -3.049, -16.603], [-7.175, -8.216, -16.434], [-6.318, -1.28, -16.423], [-7.637, 5.152, -15.892], [-5.857, -3.455, -15.824], [-8.601, -1.57, -15.753], [-4.999, 0.649, -15.734], [-3.151, -5.115, -15.744], [-7.948, 2.507, -15.688], [-5.391, 3.305, -15.691], [-8.352, -4.244, -15.649], [-2.126, -1.523, -15.657], [-3.394, -7.701, -15.591], [-5.706, -6.337, -15.604], [-2.256, 1.113, -15.474], [-1.94, -3.509, -14.684], [-5.44, -8.378, -14.601], [-10.054, -5.386, -14.529], [-3.862, -9.851, -14.596], [-9.821, -3.015, -14.481], [-6.356, 1.7, -14.335], [-6.376, -4.648, -14.117], [-3.723, -0.509, -14.181], [-7.967, -6.55, -14.185], [-7.649, -0.275, -14.068], [-0.881, -0.47, -13.908], [-4.079, -5.978, -13.841], [-6.036, -3.013, -12.107], [-2.037, -3.05, -12.088], [-6.057, 2.799, -12.075], [-5.893, -8.527, -12.034], [-4.025, -1.447, -12.021], [-9.876, -2.719, -11.959], [-8.106, 4.306, -11.903], [-7.853, -1.237, -11.881], [-8.006, -7.167, -11.9], [-3.922, -6.961, -11.743], [-2.008, 1.258, -10.098], [-9.999, -4.432, -10.092], [-5.976, 1.312, -10.013], [-6.008, -4.421, -9.992], [-4.023, -0.056, -10.051], [-1.965, -4.444, -9.98], [-8.024, 5.686, -10.002], [-7.996, -5.738, -9.996], [-7.936, 0.005, -9.898], [-3.989, -5.664, -9.824], [-6.025, -8.613, -8.055], [-10.002, -2.9, -8.044], [-5.98, 2.857, -8.01], [-1.977, -2.84, -8.015], [-6.0, -2.852, -8.006], [-3.993, -1.307, -8.014], [-7.995, -7.023, -7.992], [-7.979, 4.415, -7.99], [-8.011, -1.332, -7.958], [-4.009, -7.072, -7.944], [-8.004, -5.714, -6.003], [-6.003, 1.308, -6.003], [-8.004, 0.0, -6.003], [-10.005, -4.406, -6.003], [-4.002, -5.714, -6.003], [-2.001, 1.308, -6.003], [-4.002, 0.0, -6.003], [-6.003, -4.406, -6.003], [0.0, 0.0, -6.003], [-2.001, -4.406, -6.003], [-8.004, -7.021, -4.002], [-6.003, 2.857, -4.002], [-8.004, -1.308, -4.002], [-10.005, -2.857, -4.002], [-4.002, -7.021, -4.002], [-6.003, -8.57, -4.002], [-4.002, -1.308, -4.002], [-6.003, -2.857, -4.002], [-8.004, 4.406, -4.002], [-2.001, -2.857, -4.002], [-8.004, -5.714, -2.001], [-6.003, 1.308, -2.001], [-8.004, 0.0, -2.001], [-10.005, -4.406, -2.001], [-4.002, -5.714, -2.001], [-2.001, 1.308, -2.001], [-4.002, 0.0, -2.001], [-6.003, -4.406, -2.001], [0.0, 0.0, -2.001], [-2.001, -4.406, -2.001], [-8.004, -7.021, 0.0], [-6.003, 2.857, 0.0], [-8.004, -1.308, 0.0], [-10.005, -2.857, 0.0], [-4.002, -7.021, 0.0], [-6.003, -8.57, 0.0], [-4.002, -1.308, 0.0], [-6.003, -2.857, 0.0], [-8.004, 4.406, 0.0], [-2.001, -2.857, 0.0], [-8.004, -5.714, 2.001], [-6.003, 1.308, 2.001], [-8.004, 0.0, 2.001], [-10.005, -4.406, 2.001], [-4.002, -5.714, 2.001], [-2.001, 1.308, 2.001], [-4.002, 0.0, 2.001], [-6.003, -4.406, 2.001], [0.0, 0.0, 2.001], [-2.001, -4.406, 2.001], [-8.004, -7.021, 4.002], [-6.003, 2.857, 4.002], [-8.004, -1.308, 4.002], [-10.005, -2.857, 4.002], [-4.002, -7.021, 4.002], [-6.003, -8.57, 4.002], [-4.002, -1.308, 4.002], [-6.003, -2.857, 4.002], [-8.004, 4.406, 4.002], [-2.001, -2.857, 4.002], [-8.004, -5.714, 6.003], [-6.003, 1.308, 6.003], [-8.004, 0.0, 6.003], [-10.005, -4.406, 6.003], [-4.002, -5.714, 6.003], [-2.001, 1.308, 6.003], [-4.002, 0.0, 6.003], [-6.003, -4.406, 6.003], [0.0, 0.0, 6.003], [-2.001, -4.406, 6.003], [-8.016, -1.424, 7.903], [-7.982, -7.014, 7.962], [-3.942, -7.068, 7.982], [-8.035, 4.456, 7.992], [-4.004, -1.293, 8.018], [-6.01, 2.946, 7.927], [-2.002, -2.822, 7.998], [-5.976, -8.538, 7.997], [-5.965, -2.888, 8.054], [-10.0, -2.963, 8.081], [-8.094, -0.096, 9.811], [-6.184, 1.262, 9.76], [-3.95, -5.747, 9.939], [-1.989, -4.415, 9.937], [-4.161, 0.066, 9.969], [-7.892, -5.802, 10.005], [-7.968, 5.679, 10.017], [-5.927, -4.458, 10.026], [-9.934, -4.532, 10.103], [-2.541, 1.782, 10.214], [-1.755, 0.339, 11.6], [-7.835, -1.05, 11.988], [-6.172, 2.307, 11.984], [-8.289, 4.492, 12.114], [-3.637, -6.618, 12.145], [-7.555, -6.902, 12.131], [-1.765, -3.624, 12.326], [-3.444, 2.292, 12.214], [-4.788, -8.909, 12.471], [-3.819, -0.191, 12.44], [-9.79, -3.833, 12.57], [-5.695, -3.906, 12.526], [-5.754, -1.212, 12.671], [-9.676, -1.043, 13.152], [-5.58, -6.496, 13.28], [-7.548, 0.596, 13.444], [-2.163, -1.166, 13.556], [-7.733, -2.669, 13.518], [-3.474, -5.001, 13.739], [-7.908, 5.904, 13.756], [-4.998, 3.734, 13.759], [-7.811, 3.139, 13.757], [-7.768, -5.408, 13.772], [-5.064, 0.915, 13.899], [-3.789, -2.752, 14.487], [-6.937, -7.796, 14.765], [-9.85, -5.728, 14.758], [-9.375, 0.719, 14.837], [-6.377, -1.05, 14.852], [-4.587, -9.481, 15.094], [-9.427, -2.242, 15.303], [-3.29, 0.554, 15.353], [-6.136, 2.412, 15.373], [-6.882, -3.993, 15.413], [-4.276, -6.321, 15.447], [-0.769, -1.299, 15.478], [-8.817, -7.188, 16.413], [-8.118, -0.456, 16.493], [-6.407, -6.207, 16.473], [-5.348, -2.447, 16.457], [-2.962, -4.232, 16.397], [-8.295, 2.265, 16.39], [-2.902, -1.55, 16.416], [-11.415, -5.298, 16.514], [-8.947, -4.382, 16.544], [-5.487, 0.34, 16.505], [-6.231, -9.038, 16.656], [-3.472, -8.221, 16.635], [-4.994, -4.517, 17.506], [-1.594, 0.287, 17.564], [-10.265, -0.585, 17.485], [-6.915, 4.056, 17.531], [-7.606, -2.532, 17.526], [-4.339, 2.22, 17.561], [-4.544, -1.114, 18.198], [-5.273, -7.674, 18.212], [-1.952, -3.024, 18.14], [-10.578, -3.999, 18.261], [-7.267, 0.853, 18.17], [-8.001, -5.884, 18.21], [-5.888, -2.98, 19.206], [-2.566, 1.811, 19.224], [-3.232, -4.888, 19.219], [-7.891, 5.582, 19.242], [-8.578, -1.036, 19.229], [-5.26, 3.678, 19.269], [-2.452, -0.984, 19.32], [-3.14, -7.611, 19.255], [-7.849, 2.865, 19.298], [-8.48, -3.821, 19.315], [-5.173, 0.94, 19.287], [-5.863, -5.682, 19.32], [-3.769, -2.826, 20.263], [-4.438, -9.467, 20.267], [-9.128, 1.002, 20.296], [-9.797, -5.683, 20.326], [-6.455, -0.917, 20.254], [-7.121, -7.562, 20.279], [-3.439, 0.527, 20.944], [-4.118, -6.138, 20.964], [-0.779, -1.373, 20.999], [-9.455, -2.326, 20.964], [-6.117, 2.398, 20.993], [-6.787, -4.22, 20.99], [-5.487, -2.392, 21.946], [-6.126, -9.033, 21.945], [-2.844, -4.276, 21.983], [-11.525, -5.184, 22.012], [-8.14, -0.514, 21.964], [-8.802, -7.176, 21.984], [-2.92, -1.529, 22.015], [-3.57, -8.196, 22.029], [-8.232, 2.27, 22.03], [-8.91, -4.385, 22.029], [-5.539, 0.321, 22.008], [-6.236, -6.298, 22.033], [-4.956, -4.432, 23.102], [-1.652, 0.345, 23.062], [-10.279, -0.62, 23.058], [-6.934, 4.181, 23.023], [-7.569, -2.568, 23.105], [-4.208, 2.168, 23.058], [-4.611, -1.19, 23.727], [-5.293, -7.755, 23.736], [-1.95, -2.98, 23.712], [-10.567, -3.896, 23.744], [-7.224, 0.758, 23.68], [-7.936, -5.863, 23.712]]}}, {"contact_face": "(001)", "contact_strains_percent": [5.4, -1.3], "area_angstrom2": 114.3, "formula": "Ga30Ge60In35Ni73P66", "electron_barrier_eV": 0.74, "hole_barrier_eV": 0.99, "interface_energy_J_per_m2": 0.94, "rough_electron_barriers_at_the_semiconductors_upper_and_lower_faces_from_the_field_in_its_middle_eV": [0.84, 0.65], "k_mesh": [4, 2, 1], "largest_force_eV_per_angstrom": 0.081, "relaxation_settled": true, "thickest_mixed_layer_angstrom": 1.2, "contact_atoms": 133, "contact_atoms_over_3.6_angstrom_from_the_semiconductors": 86, "structure_from_the_learned_potential": {"lattice_angstrom": [[4.002, 5.714, 0.0], [-12.006, 11.427, 0.0], [-3.257, 3.266, 41.64]], "species": ["Ni", "Ni", "Ni", "Ni", "Ni", "Ni", "Ge", "Ge", "Ge", "Ge", "Ge", "Ge", "Ge", "Ge", "Ge", "Ge", "Ge", "Ge", "Ni", "Ni", "Ni", "Ni", "Ni", "Ni", "Ni", "Ni", "Ni", "Ni", "Ni", "Ni", "P", "In", "In", "In", "P", "P", "P", "In", "Ni", "P", "In", "P", "P", "Ga", "P", "Ga", "P", "Ga", "Ga", "Ga", "P", "In", "In", "In", "In", "P", "P", "In", "P", "P", "P", "Ga", "P", "Ga", "P", "Ga", "P", "Ga", "P", "Ga", "P", "P", "In", "P", "In", "P", "In", "P", "In", "P", "In", "Ga", "P", "Ga", "P", "Ga", "P", "Ga", "P", "Ga", "P", "P", "In", "P", "In", "P", "In", "P", "In", "P", "In", "Ga", "P", "Ga", "P", "Ga", "P", "Ga", "P", "Ga", "P", "P", "In", "P", "In", "P", "In", "P", "In", "P", "In", "Ga", "P", "Ga", "P", "Ga", "P", "Ga", "P", "Ga", "P", "P", "P", "P", "P", "P", "In", "In", "In", "In", "In", "Ga", "Ga", "P", "Ga", "P", "Ga", "P", "Ga", "P", "P", "P", "In", "P", "In", "P", "P", "In", "P", "In", "In", "P", "Ni", "Ni", "Ni", "Ni", "Ni", "Ni", "Ni", "Ni", "Ni", "Ni", "Ni", "Ni", "Ge", "Ge", "Ge", "Ge", "Ge", "Ge", "Ge", "Ge", "Ge", "Ge", "Ge", "Ge", "Ni", "Ni", "Ni", "Ni", "Ni", "Ni", "Ni", "Ni", "Ni", "Ni", "Ni", "Ni", "Ge", "Ge", "Ge", "Ge", "Ge", "Ge", "Ge", "Ge", "Ge", "Ge", "Ge", "Ge", "Ni", "Ni", "Ni", "Ni", "Ni", "Ni", "Ni", "Ni", "Ni", "Ni", "Ni", "Ni", "Ge", "Ge", "Ge", "Ge", "Ge", "Ge", "Ge", "Ge", "Ge", "Ge", "Ge", "Ge", "Ni", "Ni", "Ni", "Ni", "Ni", "Ni", "Ni", "Ni", "Ni", "Ni", "Ni", "Ni", "Ge", "Ge", "Ge", "Ge", "Ge", "Ge", "Ge", "Ge", "Ge", "Ge", "Ge", "Ge", "Ni", "Ni", "Ni", "Ni", "Ni", "Ni"], "cartesian_positions_angstrom": [[-6.715, 13.838, -16.212], [-8.658, 11.128, -16.209], [-4.07, 8.114, -16.224], [-1.071, 2.672, -16.182], [0.451, 5.378, -16.084], [-2.092, 11.154, -16.046], [2.716, 6.101, -15.683], [-8.462, 8.866, -15.579], [-3.671, 5.887, -15.562], [-6.267, 11.55, -15.542], [1.111, 3.148, -15.462], [-1.814, 8.915, -15.426], [-2.686, 3.264, -14.746], [-5.526, 8.92, -14.692], [-9.962, 12.097, -14.569], [-0.993, 6.395, -14.401], [-3.555, 12.096, -14.372], [-7.856, 14.5, -14.328], [-0.071, 1.441, -13.953], [-0.365, 4.098, -13.838], [2.409, 4.531, -13.88], [1.221, 6.694, -13.771], [-7.77, 12.222, -13.83], [-5.049, 6.661, -13.804], [-9.586, 9.99, -13.586], [-2.526, 10.178, -13.445], [-7.496, 8.594, -13.446], [-2.798, 5.149, -13.4], [-0.454, 8.656, -13.349], [-5.635, 10.833, -13.323], [-7.536, 16.585, -12.967], [-2.778, 7.721, -12.505], [-5.727, 13.326, -12.476], [-10.269, 13.938, -12.335], [-7.734, 10.53, -12.375], [-4.682, 4.933, -12.341], [0.753, 5.117, -12.218], [-1.9, 2.879, -12.109], [2.809, 5.91, -11.84], [-4.078, 10.18, -11.852], [-5.724, 8.214, -11.754], [-2.169, 6.925, -10.119], [-9.895, 12.788, -10.079], [-7.913, 11.417, -10.107], [1.994, 7.092, -10.039], [-0.079, 5.813, -10.048], [-5.969, 12.763, -9.996], [-4.158, 5.576, -9.977], [-7.874, 17.223, -9.928], [-4.047, 11.396, -9.843], [-6.075, 6.936, -9.694], [-2.044, 8.474, -8.077], [-9.971, 14.302, -8.028], [-5.985, 14.301, -8.004], [-1.932, 2.899, -7.972], [0.046, 4.457, -8.061], [-8.035, 10.182, -8.048], [-6.052, 8.656, -7.89], [-7.974, 15.862, -8.014], [-4.028, 4.299, -7.998], [-3.999, 10.068, -7.92], [-8.004, 11.427, -6.003], [-6.003, 12.735, -6.003], [-4.002, 5.714, -6.003], [-2.001, 7.021, -6.003], [-4.002, 11.427, -6.003], [-6.003, 7.021, -6.003], [4.002, 5.714, -6.003], [-10.005, 12.735, -6.003], [0.0, 5.714, -6.003], [2.001, 7.021, -6.003], [-8.004, 10.119, -4.002], [-6.003, 14.284, -4.002], [-4.002, 4.406, -4.002], [-2.001, 8.57, -4.002], [-4.002, 10.119, -4.002], [-6.003, 8.57, -4.002], [-8.004, 15.833, -4.002], [2.001, 2.857, -4.002], [0.0, 4.406, -4.002], [-2.001, 2.857, -4.002], [-8.004, 11.427, -2.001], [-6.003, 12.735, -2.001], [-4.002, 5.714, -2.001], [-2.001, 7.021, -2.001], [-4.002, 11.427, -2.001], [-6.003, 7.021, -2.001], [4.002, 5.714, -2.001], [-10.005, 12.735, -2.001], [0.0, 5.714, -2.001], [2.001, 7.021, -2.001], [-8.004, 10.119, 0.0], [-6.003, 14.284, 0.0], [-4.002, 4.406, 0.0], [-2.001, 8.57, 0.0], [-4.002, 10.119, 0.0], [-6.003, 8.57, 0.0], [-8.004, 15.833, 0.0], [2.001, 2.857, 0.0], [0.0, 4.406, 0.0], [-2.001, 2.857, 0.0], [-8.004, 11.427, 2.001], [-6.003, 12.735, 2.001], [-4.002, 5.714, 2.001], [-2.001, 7.021, 2.001], [-4.002, 11.427, 2.001], [-6.003, 7.021, 2.001], [4.002, 5.714, 2.001], [-10.005, 12.735, 2.001], [0.0, 5.714, 2.001], [2.001, 7.021, 2.001], [-8.004, 10.119, 4.002], [-6.003, 14.284, 4.002], [-4.002, 4.406, 4.002], [-2.001, 8.57, 4.002], [-4.002, 10.119, 4.002], [-6.003, 8.57, 4.002], [-8.004, 15.833, 4.002], [2.001, 2.857, 4.002], [0.0, 4.406, 4.002], [-2.001, 2.857, 4.002], [-8.004, 11.427, 6.003], [-6.003, 12.735, 6.003], [-4.002, 5.714, 6.003], [-2.001, 7.021, 6.003], [-4.002, 11.427, 6.003], [-6.003, 7.021, 6.003], [4.002, 5.714, 6.003], [-10.005, 12.735, 6.003], [0.0, 5.714, 6.003], [2.001, 7.021, 6.003], [-8.041, 15.731, 7.907], [-7.978, 10.112, 7.99], [-4.001, 4.456, 8.0], [-0.004, 4.408, 8.032], [-4.02, 10.113, 8.022], [-1.981, 8.609, 7.979], [-2.026, 2.899, 7.993], [-10.065, 14.246, 7.99], [-5.976, 14.281, 8.03], [-6.001, 8.54, 8.06], [-8.144, 17.027, 9.843], [-7.912, 11.506, 9.89], [-10.091, 12.516, 9.854], [-3.966, 5.8, 9.968], [-1.949, 7.053, 9.949], [0.006, 5.709, 10.04], [1.992, 7.049, 9.971], [-3.967, 11.345, 10.061], [-5.934, 12.816, 10.104], [-6.029, 7.004, 10.109], [-8.65, 15.823, 11.802], [1.607, 2.554, 11.816], [-7.501, 10.589, 12.054], [-1.606, 8.483, 12.008], [-3.856, 4.692, 12.046], [-3.764, 10.092, 12.176], [-6.919, 13.662, 12.372], [-0.073, 4.992, 12.421], [2.027, 7.826, 12.403], [-5.884, 7.367, 12.645], [-9.311, 10.561, 13.25], [-5.699, 10.014, 13.186], [-2.072, 4.506, 13.354], [1.934, 5.338, 13.501], [-7.522, 15.935, 13.681], [-0.162, 6.889, 13.595], [-3.706, 8.418, 13.662], [-9.964, 12.543, 13.924], [0.177, 3.161, 13.792], [-4.427, 5.687, 13.983], [-7.478, 11.655, 14.099], [-3.194, 11.005, 14.112], [-5.454, 14.431, 14.38], [-0.185, 0.869, 14.477], [-2.295, 6.647, 14.41], [-5.158, 12.131, 14.529], [0.0, 9.092, 14.62], [-9.545, 14.778, 14.768], [-7.157, 9.123, 14.748], [-1.395, 3.877, 15.578], [0.965, 6.528, 15.613], [-5.978, 6.654, 15.618], [-4.086, 9.451, 15.708], [-6.918, 15.296, 15.914], [-8.753, 12.412, 15.924], [-1.488, 10.135, 16.16], [-3.69, 7.187, 16.176], [0.905, 4.294, 16.303], [-6.423, 12.954, 16.327], [-8.456, 10.099, 16.419], [-0.96, 1.708, 16.462], [-8.774, 14.432, 17.114], [-10.706, 11.585, 17.058], [0.69, 8.596, 16.908], [-4.006, 11.513, 16.786], [-1.2, 5.94, 16.76], [-6.085, 8.621, 16.901], [0.903, 2.418, 17.688], [2.856, 5.319, 17.557], [-1.753, 8.148, 17.426], [-6.448, 10.929, 17.514], [-3.622, 5.22, 17.458], [-4.501, 13.755, 17.554], [-7.247, 13.479, 18.615], [-9.269, 10.636, 18.635], [2.06, 7.816, 18.647], [-2.526, 10.624, 18.401], [0.037, 4.958, 18.531], [-4.556, 7.746, 18.481], [-9.646, 12.927, 19.22], [-7.696, 15.791, 19.165], [-0.341, 7.24, 19.105], [-4.967, 10.037, 19.078], [-2.336, 4.369, 19.186], [-6.974, 7.162, 19.078], [-0.008, 2.976, 19.867], [1.971, 5.787, 19.814], [-2.647, 8.659, 19.716], [-7.313, 11.467, 19.827], [-4.636, 5.763, 19.746], [-5.322, 14.324, 19.82], [-9.576, 14.935, 20.427], [-11.599, 12.076, 20.403], [-0.263, 9.208, 20.399], [-4.886, 12.028, 20.373], [-2.244, 6.388, 20.374], [-6.888, 9.167, 20.343], [-8.759, 12.38, 21.437], [-6.778, 15.245, 21.403], [0.533, 6.719, 21.392], [-4.08, 9.551, 21.349], [-1.475, 3.85, 21.445], [-6.084, 6.661, 21.348], [-6.335, 12.954, 21.984], [-8.327, 10.077, 21.968], [-1.047, 1.55, 22.005], [-1.666, 10.108, 22.025], [0.962, 4.433, 21.977], [-3.671, 7.288, 21.979], [-8.665, 14.377, 22.671], [-10.707, 11.533, 22.637], [0.637, 8.684, 22.699], [-3.996, 11.54, 22.634], [-1.369, 5.862, 22.655], [-6.035, 8.665, 22.593], [0.89, 2.411, 23.191], [2.918, 5.236, 23.207], [-1.744, 8.111, 23.317], [-6.403, 10.947, 23.204], [-3.718, 5.275, 23.218], [-4.457, 13.817, 23.258], [-7.219, 13.478, 24.286], [-9.285, 10.584, 24.205], [2.12, 7.773, 24.294], [-2.56, 10.61, 24.253], [0.088, 4.969, 24.211], [-4.609, 7.882, 24.206], [-9.692, 12.861, 24.755], [-7.672, 15.769, 24.874], [-0.23, 7.244, 24.987], [-4.986, 10.175, 24.919], [-2.313, 4.343, 24.937], [-7.051, 7.136, 24.841]]}, "structure_relaxed_in_r2scan": {"lattice_angstrom": [[4.002, 5.714, 0.0], [-12.006, 11.427, 0.0], [-3.258, 3.236, 41.661]], "species": ["Ni", "Ni", "Ni", "Ni", "Ni", "Ni", "Ge", "Ge", "Ge", "Ge", "Ge", "Ge", "Ge", "Ge", "Ge", "Ge", "Ge", "Ge", "Ni", "Ni", "Ni", "Ni", "Ni", "Ni", "Ni", "Ni", "Ni", "Ni", "Ni", "Ni", "P", "In", "In", "In", "P", "P", "P", "In", "Ni", "P", "In", "P", "P", "Ga", "P", "Ga", "P", "Ga", "Ga", "Ga", "P", "In", "In", "In", "In", "P", "P", "In", "P", "P", "P", "Ga", "P", "Ga", "P", "Ga", "P", "Ga", "P", "Ga", "P", "P", "In", "P", "In", "P", "In", "P", "In", "P", "In", "Ga", "P", "Ga", "P", "Ga", "P", "Ga", "P", "Ga", "P", "P", "In", "P", "In", "P", "In", "P", "In", "P", "In", "Ga", "P", "Ga", "P", "Ga", "P", "Ga", "P", "Ga", "P", "P", "In", "P", "In", "P", "In", "P", "In", "P", "In", "Ga", "P", "Ga", "P", "Ga", "P", "Ga", "P", "Ga", "P", "P", "P", "P", "P", "P", "In", "In", "In", "In", "In", "Ga", "Ga", "P", "Ga", "P", "Ga", "P", "Ga", "P", "P", "P", "In", "P", "In", "P", "P", "In", "P", "In", "In", "P", "Ni", "Ni", "Ni", "Ni", "Ni", "Ni", "Ni", "Ni", "Ni", "Ni", "Ni", "Ni", "Ge", "Ge", "Ge", "Ge", "Ge", "Ge", "Ge", "Ge", "Ge", "Ge", "Ge", "Ge", "Ni", "Ni", "Ni", "Ni", "Ni", "Ni", "Ni", "Ni", "Ni", "Ni", "Ni", "Ni", "Ge", "Ge", "Ge", "Ge", "Ge", "Ge", "Ge", "Ge", "Ge", "Ge", "Ge", "Ge", "Ni", "Ni", "Ni", "Ni", "Ni", "Ni", "Ni", "Ni", "Ni", "Ni", "Ni", "Ni", "Ge", "Ge", "Ge", "Ge", "Ge", "Ge", "Ge", "Ge", "Ge", "Ge", "Ge", "Ge", "Ni", "Ni", "Ni", "Ni", "Ni", "Ni", "Ni", "Ni", "Ni", "Ni", "Ni", "Ni", "Ge", "Ge", "Ge", "Ge", "Ge", "Ge", "Ge", "Ge", "Ge", "Ge", "Ge", "Ge", "Ni", "Ni", "Ni", "Ni", "Ni", "Ni"], "cartesian_positions_angstrom": [[-6.654, 13.931, -16.248], [-8.697, 11.107, -16.219], [-4.071, 8.135, -16.201], [-1.102, 2.613, -16.207], [0.458, 5.428, -16.13], [-2.12, 11.173, -16.042], [2.755, 6.052, -15.674], [-8.377, 8.869, -15.593], [-3.678, 5.9, -15.584], [-6.325, 11.62, -15.543], [1.076, 3.191, -15.465], [-1.794, 8.93, -15.456], [-2.697, 3.266, -14.785], [-5.565, 8.963, -14.7], [-9.989, 12.116, -14.576], [-0.983, 6.398, -14.431], [-3.597, 12.071, -14.349], [-7.854, 14.496, -14.335], [-0.085, 1.448, -13.948], [-0.359, 4.124, -13.844], [2.399, 4.521, -13.842], [1.245, 6.696, -13.805], [-7.829, 12.225, -13.785], [-5.05, 6.637, -13.784], [-9.58, 9.997, -13.616], [-2.488, 10.163, -13.442], [-7.51, 8.569, -13.438], [-2.822, 5.161, -13.439], [-0.462, 8.609, -13.379], [-5.673, 10.9, -13.36], [-7.55, 16.576, -12.994], [-2.806, 7.719, -12.523], [-5.752, 13.356, -12.471], [-10.275, 13.938, -12.33], [-7.746, 10.502, -12.381], [-4.669, 4.897, -12.32], [0.794, 5.119, -12.214], [-1.89, 2.904, -12.13], [2.835, 5.962, -11.806], [-4.141, 10.203, -11.907], [-5.77, 8.182, -11.73], [-2.185, 6.916, -10.13], [-9.886, 12.771, -10.084], [-7.9, 11.401, -10.102], [1.982, 7.145, -10.045], [-0.058, 5.821, -10.066], [-5.969, 12.765, -9.995], [-4.153, 5.55, -9.962], [-7.875, 17.22, -9.913], [-4.052, 11.383, -9.868], [-6.063, 6.897, -9.665], [-2.047, 8.461, -8.089], [-9.979, 14.298, -8.04], [-5.984, 14.298, -8.006], [-1.919, 2.902, -7.966], [0.05, 4.47, -8.057], [-8.026, 10.172, -8.034], [-6.044, 8.649, -7.896], [-7.981, 15.853, -7.998], [-4.028, 4.283, -7.971], [-3.996, 10.068, -7.923], [-8.004, 11.427, -6.003], [-6.003, 12.735, -6.003], [-4.002, 5.714, -6.003], [-2.001, 7.021, -6.003], [-4.002, 11.427, -6.003], [-6.003, 7.021, -6.003], [4.002, 5.714, -6.003], [-10.005, 12.735, -6.003], [0.0, 5.714, -6.003], [2.001, 7.021, -6.003], [-8.004, 10.119, -4.002], [-6.003, 14.284, -4.002], [-4.002, 4.406, -4.002], [-2.001, 8.57, -4.002], [-4.002, 10.119, -4.002], [-6.003, 8.57, -4.002], [-8.004, 15.833, -4.002], [2.001, 2.857, -4.002], [0.0, 4.406, -4.002], [-2.001, 2.857, -4.002], [-8.004, 11.427, -2.001], [-6.003, 12.735, -2.001], [-4.002, 5.714, -2.001], [-2.001, 7.021, -2.001], [-4.002, 11.427, -2.001], [-6.003, 7.021, -2.001], [4.002, 5.714, -2.001], [-10.005, 12.735, -2.001], [0.0, 5.714, -2.001], [2.001, 7.021, -2.001], [-8.004, 10.119, 0.0], [-6.003, 14.284, 0.0], [-4.002, 4.406, 0.0], [-2.001, 8.57, 0.0], [-4.002, 10.119, 0.0], [-6.003, 8.57, 0.0], [-8.004, 15.833, 0.0], [2.001, 2.857, 0.0], [0.0, 4.406, 0.0], [-2.001, 2.857, 0.0], [-8.004, 11.427, 2.001], [-6.003, 12.735, 2.001], [-4.002, 5.714, 2.001], [-2.001, 7.021, 2.001], [-4.002, 11.427, 2.001], [-6.003, 7.021, 2.001], [4.002, 5.714, 2.001], [-10.005, 12.735, 2.001], [0.0, 5.714, 2.001], [2.001, 7.021, 2.001], [-8.004, 10.119, 4.002], [-6.003, 14.284, 4.002], [-4.002, 4.406, 4.002], [-2.001, 8.57, 4.002], [-4.002, 10.119, 4.002], [-6.003, 8.57, 4.002], [-8.004, 15.833, 4.002], [2.001, 2.857, 4.002], [0.0, 4.406, 4.002], [-2.001, 2.857, 4.002], [-8.004, 11.427, 6.003], [-6.003, 12.735, 6.003], [-4.002, 5.714, 6.003], [-2.001, 7.021, 6.003], [-4.002, 11.427, 6.003], [-6.003, 7.021, 6.003], [4.002, 5.714, 6.003], [-10.005, 12.735, 6.003], [0.0, 5.714, 6.003], [2.001, 7.021, 6.003], [-8.039, 15.732, 7.9], [-7.975, 10.126, 7.989], [-4.001, 4.46, 7.994], [-0.004, 4.418, 8.024], [-4.018, 10.122, 8.013], [-1.984, 8.614, 7.98], [-2.025, 2.905, 7.986], [-10.07, 14.25, 7.989], [-5.965, 14.287, 8.03], [-6.0, 8.548, 8.064], [-8.163, 17.037, 9.828], [-7.904, 11.519, 9.91], [-10.101, 12.516, 9.838], [-3.961, 5.799, 9.973], [-1.952, 7.076, 9.952], [0.005, 5.735, 10.031], [1.99, 7.072, 9.966], [-3.966, 11.366, 10.057], [-5.942, 12.845, 10.107], [-6.018, 7.012, 10.104], [-8.64, 15.815, 11.775], [1.609, 2.561, 11.793], [-7.489, 10.573, 12.075], [-1.612, 8.488, 12.037], [-3.836, 4.671, 12.037], [-3.77, 10.116, 12.174], [-6.929, 13.652, 12.4], [-0.066, 5.024, 12.394], [2.013, 7.871, 12.399], [-5.874, 7.377, 12.636], [-9.309, 10.534, 13.302], [-5.678, 10.045, 13.252], [-2.046, 4.526, 13.375], [1.945, 5.323, 13.456], [-7.514, 15.96, 13.65], [-0.171, 6.891, 13.587], [-3.715, 8.422, 13.649], [-9.956, 12.542, 13.896], [0.201, 3.201, 13.759], [-4.402, 5.688, 13.982], [-7.482, 11.649, 14.092], [-3.197, 10.992, 14.13], [-5.476, 14.419, 14.412], [-0.203, 0.924, 14.436], [-2.301, 6.665, 14.413], [-5.148, 12.132, 14.532], [0.034, 9.094, 14.625], [-9.535, 14.791, 14.776], [-7.161, 9.028, 14.724], [-1.373, 3.844, 15.584], [0.955, 6.52, 15.612], [-5.97, 6.621, 15.628], [-4.138, 9.446, 15.681], [-6.946, 15.298, 15.905], [-8.772, 12.403, 15.916], [-1.487, 10.104, 16.178], [-3.679, 7.201, 16.189], [0.911, 4.306, 16.322], [-6.435, 12.939, 16.333], [-8.409, 10.086, 16.416], [-0.979, 1.649, 16.47], [-8.788, 14.41, 17.122], [-10.702, 11.558, 17.078], [0.718, 8.595, 16.915], [-4.019, 11.495, 16.806], [-1.216, 5.888, 16.813], [-6.09, 8.603, 16.919], [0.879, 2.402, 17.685], [2.859, 5.293, 17.567], [-1.744, 8.12, 17.439], [-6.44, 10.921, 17.522], [-3.642, 5.225, 17.47], [-4.509, 13.756, 17.562], [-7.246, 13.467, 18.608], [-9.25, 10.621, 18.624], [2.094, 7.808, 18.65], [-2.518, 10.625, 18.405], [0.065, 4.946, 18.545], [-4.54, 7.745, 18.488], [-9.65, 12.91, 19.216], [-7.689, 15.781, 19.177], [-0.318, 7.238, 19.104], [-4.975, 10.033, 19.104], [-2.34, 4.367, 19.18], [-6.977, 7.167, 19.086], [0.007, 2.969, 19.884], [1.999, 5.78, 19.83], [-2.639, 8.668, 19.732], [-7.308, 11.464, 19.838], [-4.646, 5.768, 19.762], [-5.325, 14.322, 19.835], [-9.566, 14.919, 20.434], [-11.593, 12.07, 20.41], [-0.246, 9.21, 20.386], [-4.884, 12.028, 20.388], [-2.222, 6.384, 20.366], [-6.893, 9.163, 20.368], [-8.771, 12.374, 21.436], [-6.788, 15.231, 21.418], [0.536, 6.7, 21.387], [-4.076, 9.533, 21.376], [-1.468, 3.853, 21.442], [-6.098, 6.658, 21.364], [-6.354, 12.929, 22.006], [-8.336, 10.073, 21.987], [-1.055, 1.546, 22.002], [-1.657, 10.097, 22.007], [0.963, 4.413, 21.977], [-3.674, 7.255, 21.964], [-8.668, 14.363, 22.68], [-10.71, 11.523, 22.651], [0.636, 8.674, 22.677], [-4.015, 11.526, 22.648], [-1.346, 5.856, 22.665], [-6.02, 8.658, 22.62], [0.88, 2.404, 23.209], [2.913, 5.231, 23.202], [-1.759, 8.106, 23.314], [-6.434, 10.938, 23.233], [-3.711, 5.258, 23.223], [-4.49, 13.816, 23.269], [-7.212, 13.468, 24.303], [-9.297, 10.592, 24.236], [2.096, 7.798, 24.295], [-2.552, 10.616, 24.243], [0.132, 4.936, 24.224], [-4.585, 7.834, 24.214], [-9.634, 12.915, 24.738], [-7.709, 15.758, 24.868], [-0.253, 7.194, 24.96], [-5.01, 10.147, 24.911], [-2.255, 4.387, 24.926], [-7.065, 7.151, 24.815]]}}, {"contact_face": "(010)", "contact_strains_percent": [0.5, -1.6], "area_angstrom2": 91.5, "formula": "Ga32Ge53In28Ni55P60", "electron_barrier_eV": 0.81, "hole_barrier_eV": 0.92, "interface_energy_J_per_m2": 1.24, "rough_electron_barriers_at_the_semiconductors_upper_and_lower_faces_from_the_field_in_its_middle_eV": [0.88, 0.74], "k_mesh": [6, 2, 1], "largest_force_eV_per_angstrom": 0.078, "relaxation_settled": true, "thickest_mixed_layer_angstrom": 0.0, "contact_atoms": 108, "contact_atoms_over_3.6_angstrom_from_the_semiconductors": 78, "structure_from_the_learned_potential": {"lattice_angstrom": [[0.0, 5.714, 0.0], [-16.008, 0.0, 0.0], [0.544, -0.16, 45.69]], "species": ["Ge", "Ni", "Ni", "Ge", "Ge", "Ge", "Ni", "Ni", "Ge", "Ge", "Ni", "Ni", "Ni", "Ni", "Ni", "Ni", "Ge", "Ni", "Ge", "Ge", "Ge", "Ge", "Ge", "Ni", "P", "Ni", "P", "Ga", "P", "Ga", "P", "Ga", "Ga", "In", "P", "In", "P", "In", "P", "In", "P", "P", "P", "P", "Ga", "P", "Ga", "Ga", "Ga", "In", "In", "In", "In", "P", "P", "P", "P", "Ga", "P", "Ga", "P", "Ga", "P", "Ga", "P", "P", "In", "P", "In", "P", "In", "P", "In", "Ga", "P", "Ga", "P", "Ga", "P", "Ga", "P", "P", "In", "P", "In", "P", "In", "P", "In", "Ga", "P", "Ga", "P", "Ga", "P", "Ga", "P", "P", "In", "P", "In", "P", "In", "P", "In", "Ga", "P", "Ga", "P", "Ga", "P", "Ga", "P", "P", "P", "P", "P", "In", "In", "In", "In", "Ga", "Ga", "Ga", "P", "P", "Ga", "P", "P", "P", "P", "P", "In", "In", "P", "In", "In", "Ga", "P", "Ga", "Ga", "P", "P", "Ga", "P", "Ni", "Ge", "Ge", "Ge", "Ge", "Ni", "Ni", "Ge", "Ni", "Ni", "Ni", "Ge", "Ge", "Ni", "Ni", "Ge", "Ni", "Ge", "Ge", "Ge", "Ni", "Ni", "Ni", "Ni", "Ni", "Ni", "Ge", "Ge", "Ge", "Ge", "Ge", "Ge", "Ni", "Ni", "Ni", "Ni", "Ni", "Ni", "Ni", "Ni", "Ni", "Ge", "Ge", "Ge", "Ge", "Ge", "Ge", "Ni", "Ni", "Ni", "Ge", "Ge", "Ge", "Ge", "Ge", "Ge", "Ni", "Ni", "Ni", "Ni", "Ni", "Ni", "Ni", "Ni", "Ni", "Ge", "Ge", "Ge", "Ge", "Ge", "Ge", "Ni", "Ni", "Ni", "Ge", "Ge", "Ge", "Ge", "Ge", "Ge", "Ni", "Ni", "Ni"], "cartesian_positions_angstrom": [[-8.853, 0.835, -17.709], [-4.627, 4.268, -17.797], [-12.611, 4.993, -17.768], [-14.307, 0.824, -17.715], [-0.924, 2.702, -17.718], [-3.646, 0.855, -17.708], [-7.229, 4.956, -17.734], [-15.25, 4.277, -17.694], [-6.367, 2.684, -17.68], [-11.716, 2.745, -17.629], [-1.978, 4.952, -17.679], [-9.947, 4.357, -17.582], [-9.976, 2.151, -16.204], [-2.035, 1.536, -16.082], [-4.728, 2.121, -16.086], [-15.342, 2.065, -16.049], [-0.393, 5.499, -16.035], [-12.77, 1.455, -15.961], [-5.634, 5.504, -15.987], [-13.673, 3.716, -15.941], [-8.328, 3.742, -15.934], [-3.036, 3.741, -15.924], [-10.926, 5.652, -15.846], [-7.354, 1.518, -15.661], [-9.321, 1.225, -14.356], [-4.75, 4.076, -14.362], [-14.22, 1.384, -14.162], [-12.723, 5.207, -14.187], [-5.774, 2.1, -14.144], [-7.628, 5.224, -14.103], [-1.847, 1.417, -13.911], [-3.965, 0.502, -13.873], [-0.052, 5.644, -13.631], [-9.925, 2.786, -12.3], [-11.966, 4.356, -12.107], [-13.932, 2.762, -12.036], [-4.019, 4.489, -12.055], [-2.011, 2.97, -11.954], [-8.02, 4.458, -11.92], [-6.029, 2.976, -11.777], [-15.915, 4.319, -11.768], [-10.034, 1.36, -10.132], [-13.962, 1.26, -10.004], [-1.99, 1.319, -10.001], [-11.974, 5.667, -10.056], [-6.008, 1.281, -9.951], [-3.984, 5.736, -9.99], [-8.06, 5.77, -9.954], [-15.986, 5.731, -9.893], [-10.018, 2.83, -8.039], [-13.973, 2.851, -8.015], [-2.001, 2.858, -7.991], [-6.006, 2.885, -7.975], [-11.983, 4.41, -8.023], [-3.995, 4.412, -8.009], [-8.03, 4.41, -8.004], [-15.994, 4.385, -7.955], [-12.006, 0.0, -6.003], [-14.007, 1.308, -6.003], [-8.004, 0.0, -6.003], [-10.005, 1.308, -6.003], [-4.002, 0.0, -6.003], [-6.003, 1.308, -6.003], [0.0, 0.0, -6.003], [-2.001, 1.308, -6.003], [-12.006, 4.406, -4.002], [-14.007, 2.857, -4.002], [-8.004, 4.406, -4.002], [-10.005, 2.857, -4.002], [-4.002, 4.406, -4.002], [-6.003, 2.857, -4.002], [0.0, 4.406, -4.002], [-2.001, 2.857, -4.002], [-12.006, 0.0, -2.001], [-14.007, 1.308, -2.001], [-8.004, 0.0, -2.001], [-10.005, 1.308, -2.001], [-4.002, 0.0, -2.001], [-6.003, 1.308, -2.001], [0.0, 0.0, -2.001], [-2.001, 1.308, -2.001], [-12.006, 4.406, 0.0], [-14.007, 2.857, 0.0], [-8.004, 4.406, 0.0], [-10.005, 2.857, 0.0], [-4.002, 4.406, 0.0], [-6.003, 2.857, 0.0], [0.0, 4.406, 0.0], [-2.001, 2.857, 0.0], [-12.006, 0.0, 2.001], [-14.007, 1.308, 2.001], [-8.004, 0.0, 2.001], [-10.005, 1.308, 2.001], [-4.002, 0.0, 2.001], [-6.003, 1.308, 2.001], [0.0, 0.0, 2.001], [-2.001, 1.308, 2.001], [-12.006, 4.406, 4.002], [-14.007, 2.857, 4.002], [-8.004, 4.406, 4.002], [-10.005, 2.857, 4.002], [-4.002, 4.406, 4.002], [-6.003, 2.857, 4.002], [0.0, 4.406, 4.002], [-2.001, 2.857, 4.002], [-12.006, 0.0, 6.003], [-14.007, 1.308, 6.003], [-8.004, 0.0, 6.003], [-10.005, 1.308, 6.003], [-4.002, 0.0, 6.003], [-6.003, 1.308, 6.003], [0.0, 0.0, 6.003], [-2.001, 1.308, 6.003], [-16.006, 4.367, 7.933], [-11.983, 4.392, 7.982], [-4.04, 4.406, 7.996], [-7.998, 4.421, 8.027], [-2.028, 2.869, 7.991], [-13.985, 2.849, 8.0], [-9.983, 2.847, 8.027], [-6.028, 2.823, 8.06], [-16.002, 5.678, 9.881], [-11.972, 5.701, 9.96], [-4.004, 5.741, 9.968], [-1.987, 1.274, 9.956], [-13.992, 1.239, 9.957], [-8.053, 5.702, 10.05], [-10.01, 1.335, 10.068], [-6.037, 1.313, 10.143], [-15.974, 4.263, 11.768], [-3.984, 4.386, 11.902], [-11.997, 4.348, 11.924], [-13.948, 2.776, 11.953], [-2.027, 2.8, 11.973], [-8.102, 4.477, 12.094], [-6.067, 2.969, 12.113], [-10.025, 2.762, 12.204], [-15.889, 5.636, 13.606], [-1.825, 1.235, 13.949], [-12.308, 5.389, 13.981], [-3.413, 5.261, 14.012], [-14.011, 1.362, 14.048], [-10.336, 1.139, 14.236], [-8.25, 5.616, 14.275], [-5.859, 2.728, 14.648], [-12.112, 1.52, 15.679], [-5.306, 5.156, 15.724], [-7.93, 3.602, 15.781], [-2.617, 3.634, 15.82], [-12.992, 3.788, 15.834], [-6.866, 1.216, 15.898], [-4.271, 1.907, 15.919], [-15.875, 5.547, 16.031], [-14.672, 2.099, 16.014], [-9.514, 1.944, 16.081], [-1.616, 1.476, 16.112], [-11.142, 2.623, 17.555], [-13.627, 0.753, 17.548], [-14.653, 4.225, 17.575], [-6.733, 4.757, 17.614], [-3.22, 0.675, 17.623], [-1.465, 4.853, 17.627], [-0.358, 2.674, 17.595], [-8.441, 0.611, 17.63], [-5.781, 2.501, 17.669], [-4.127, 4.135, 17.671], [-9.329, 4.093, 17.71], [-12.038, 4.834, 17.754], [-6.84, 1.268, 19.378], [-12.113, 1.316, 19.343], [-1.478, 1.326, 19.247], [-10.422, 5.403, 19.347], [-15.779, 5.434, 19.313], [-5.155, 5.401, 19.381], [-7.783, 3.54, 19.389], [-13.124, 3.559, 19.372], [-2.481, 3.561, 19.34], [-9.482, 1.939, 19.321], [-14.787, 1.968, 19.299], [-4.164, 1.957, 19.416], [-9.407, 4.153, 21.098], [-14.746, 4.162, 21.066], [-4.074, 4.149, 21.088], [-12.069, 4.827, 21.066], [-1.386, 4.817, 21.041], [-6.755, 4.816, 21.118], [-11.076, 2.548, 21.075], [-0.411, 2.539, 21.026], [-5.776, 2.553, 21.107], [-8.444, 0.705, 21.086], [-13.751, 0.719, 21.056], [-3.058, 0.698, 21.061], [-6.822, 1.291, 22.826], [-12.144, 1.308, 22.806], [-1.46, 1.301, 22.785], [-10.473, 5.416, 22.81], [-15.794, 5.412, 22.787], [-5.12, 5.418, 22.814], [-7.809, 3.552, 22.827], [-13.12, 3.564, 22.796], [-2.439, 3.562, 22.786], [-9.49, 1.96, 22.815], [-14.806, 1.961, 22.791], [-4.125, 1.963, 22.792], [-9.417, 4.163, 24.539], [-14.738, 4.151, 24.509], [-4.057, 4.15, 24.52], [-12.065, 4.817, 24.546], [-1.394, 4.812, 24.52], [-6.759, 4.829, 24.532], [-11.072, 2.543, 24.556], [-0.409, 2.546, 24.523], [-5.75, 2.573, 24.517], [-8.459, 0.721, 24.566], [-13.752, 0.696, 24.52], [-3.073, 0.702, 24.518], [-6.802, 1.3, 26.217], [-12.138, 1.298, 26.258], [-1.46, 1.286, 26.25], [-10.44, 5.407, 26.294], [-15.796, 5.378, 26.264], [-5.115, 5.418, 26.222], [-7.821, 3.575, 26.27], [-13.126, 3.547, 26.243], [-2.444, 3.543, 26.246], [-9.487, 1.966, 26.375], [-14.801, 1.941, 26.242], [-4.145, 1.951, 26.235]]}, "structure_relaxed_in_r2scan": {"lattice_angstrom": [[0.0, 5.714, 0.0], [-16.008, 0.0, 0.0], [0.542, -0.167, 45.705]], "species": ["Ge", "Ni", "Ni", "Ge", "Ge", "Ge", "Ni", "Ni", "Ge", "Ge", "Ni", "Ni", "Ni", "Ni", "Ni", "Ni", "Ge", "Ni", "Ge", "Ge", "Ge", "Ge", "Ge", "Ni", "P", "Ni", "P", "Ga", "P", "Ga", "P", "Ga", "Ga", "In", "P", "In", "P", "In", "P", "In", "P", "P", "P", "P", "Ga", "P", "Ga", "Ga", "Ga", "In", "In", "In", "In", "P", "P", "P", "P", "Ga", "P", "Ga", "P", "Ga", "P", "Ga", "P", "P", "In", "P", "In", "P", "In", "P", "In", "Ga", "P", "Ga", "P", "Ga", "P", "Ga", "P", "P", "In", "P", "In", "P", "In", "P", "In", "Ga", "P", "Ga", "P", "Ga", "P", "Ga", "P", "P", "In", "P", "In", "P", "In", "P", "In", "Ga", "P", "Ga", "P", "Ga", "P", "Ga", "P", "P", "P", "P", "P", "In", "In", "In", "In", "Ga", "Ga", "Ga", "P", "P", "Ga", "P", "P", "P", "P", "P", "In", "In", "P", "In", "In", "Ga", "P", "Ga", "Ga", "P", "P", "Ga", "P", "Ni", "Ge", "Ge", "Ge", "Ge", "Ni", "Ni", "Ge", "Ni", "Ni", "Ni", "Ge", "Ge", "Ni", "Ni", "Ge", "Ni", "Ge", "Ge", "Ge", "Ni", "Ni", "Ni", "Ni", "Ni", "Ni", "Ge", "Ge", "Ge", "Ge", "Ge", "Ge", "Ni", "Ni", "Ni", "Ni", "Ni", "Ni", "Ni", "Ni", "Ni", "Ge", "Ge", "Ge", "Ge", "Ge", "Ge", "Ni", "Ni", "Ni", "Ge", "Ge", "Ge", "Ge", "Ge", "Ge", "Ni", "Ni", "Ni", "Ni", "Ni", "Ni", "Ni", "Ni", "Ni", "Ge", "Ge", "Ge", "Ge", "Ge", "Ge", "Ni", "Ni", "Ni", "Ge", "Ge", "Ge", "Ge", "Ge", "Ge", "Ni", "Ni", "Ni"], "cartesian_positions_angstrom": [[-8.866, 0.858, -17.72], [-4.634, 4.294, -17.79], [-12.622, 5.002, -17.744], [-14.319, 0.835, -17.716], [-0.919, 2.713, -17.734], [-3.624, 0.868, -17.701], [-7.241, 4.975, -17.718], [-15.246, 4.298, -17.684], [-6.37, 2.719, -17.674], [-11.733, 2.761, -17.634], [-1.981, 4.951, -17.719], [-9.959, 4.36, -17.583], [-9.993, 2.16, -16.18], [-2.024, 1.572, -16.084], [-4.717, 2.158, -16.097], [-15.361, 2.037, -16.028], [-0.449, 5.484, -16.031], [-12.766, 1.452, -15.945], [-5.612, 5.554, -16.0], [-13.706, 3.691, -15.93], [-8.353, 3.761, -15.94], [-3.004, 3.768, -15.929], [-10.933, 5.664, -15.885], [-7.354, 1.535, -15.674], [-9.283, 1.176, -14.376], [-4.744, 4.14, -14.373], [-14.211, 1.365, -14.163], [-12.749, 5.174, -14.201], [-5.781, 2.188, -14.168], [-7.531, 5.179, -14.117], [-1.842, 1.448, -13.913], [-3.985, 0.577, -13.906], [-0.076, 5.626, -13.643], [-9.906, 2.762, -12.326], [-11.952, 4.348, -12.113], [-13.928, 2.762, -12.045], [-4.029, 4.469, -12.068], [-2.022, 2.967, -11.943], [-8.004, 4.432, -11.925], [-6.012, 2.947, -11.746], [-15.917, 4.307, -11.766], [-10.026, 1.356, -10.138], [-13.962, 1.26, -10.015], [-1.989, 1.301, -10.011], [-11.966, 5.666, -10.066], [-6.018, 1.249, -9.932], [-3.99, 5.718, -10.011], [-8.066, 5.744, -9.961], [-15.984, 5.718, -9.901], [-10.018, 2.828, -8.049], [-13.969, 2.848, -8.024], [-2.003, 2.845, -8.006], [-6.005, 2.876, -7.984], [-11.982, 4.415, -8.024], [-3.994, 4.403, -8.01], [-8.03, 4.401, -7.995], [-15.994, 4.378, -7.952], [-12.006, 0.0, -6.003], [-14.007, 1.308, -6.003], [-8.004, 0.0, -6.003], [-10.005, 1.308, -6.003], [-4.002, 0.0, -6.003], [-6.003, 1.308, -6.003], [0.0, 0.0, -6.003], [-2.001, 1.308, -6.003], [-12.006, 4.406, -4.002], [-14.007, 2.857, -4.002], [-8.004, 4.406, -4.002], [-10.005, 2.857, -4.002], [-4.002, 4.406, -4.002], [-6.003, 2.857, -4.002], [0.0, 4.406, -4.002], [-2.001, 2.857, -4.002], [-12.006, 0.0, -2.001], [-14.007, 1.308, -2.001], [-8.004, 0.0, -2.001], [-10.005, 1.308, -2.001], [-4.002, 0.0, -2.001], [-6.003, 1.308, -2.001], [0.0, 0.0, -2.001], [-2.001, 1.308, -2.001], [-12.006, 4.406, 0.0], [-14.007, 2.857, 0.0], [-8.004, 4.406, 0.0], [-10.005, 2.857, 0.0], [-4.002, 4.406, 0.0], [-6.003, 2.857, 0.0], [0.0, 4.406, 0.0], [-2.001, 2.857, 0.0], [-12.006, 0.0, 2.001], [-14.007, 1.308, 2.001], [-8.004, 0.0, 2.001], [-10.005, 1.308, 2.001], [-4.002, 0.0, 2.001], [-6.003, 1.308, 2.001], [0.0, 0.0, 2.001], [-2.001, 1.308, 2.001], [-12.006, 4.406, 4.002], [-14.007, 2.857, 4.002], [-8.004, 4.406, 4.002], [-10.005, 2.857, 4.002], [-4.002, 4.406, 4.002], [-6.003, 2.857, 4.002], [0.0, 4.406, 4.002], [-2.001, 2.857, 4.002], [-12.006, 0.0, 6.003], [-14.007, 1.308, 6.003], [-8.004, 0.0, 6.003], [-10.005, 1.308, 6.003], [-4.002, 0.0, 6.003], [-6.003, 1.308, 6.003], [0.0, 0.0, 6.003], [-2.001, 1.308, 6.003], [-15.998, 4.365, 7.932], [-11.982, 4.392, 7.986], [-4.031, 4.399, 7.987], [-8.001, 4.414, 8.013], [-2.018, 2.866, 7.996], [-13.98, 2.842, 8.011], [-9.985, 2.842, 8.036], [-6.025, 2.825, 8.06], [-15.995, 5.669, 9.89], [-11.96, 5.699, 9.971], [-3.997, 5.734, 9.955], [-1.979, 1.27, 9.955], [-13.984, 1.237, 9.973], [-8.041, 5.691, 10.034], [-10.0, 1.332, 10.08], [-6.026, 1.299, 10.118], [-15.972, 4.261, 11.774], [-3.984, 4.385, 11.879], [-11.968, 4.351, 11.939], [-13.929, 2.796, 11.953], [-2.028, 2.799, 11.964], [-8.073, 4.441, 12.058], [-6.046, 2.934, 12.087], [-10.006, 2.739, 12.241], [-15.878, 5.648, 13.615], [-1.848, 1.25, 13.947], [-12.279, 5.379, 14.016], [-3.402, 5.245, 13.989], [-13.982, 1.366, 14.03], [-10.254, 1.081, 14.27], [-8.145, 5.57, 14.215], [-5.845, 2.7, 14.636], [-12.077, 1.561, 15.641], [-5.3, 5.159, 15.696], [-7.902, 3.58, 15.796], [-2.619, 3.636, 15.837], [-13.025, 3.783, 15.852], [-6.859, 1.196, 15.891], [-4.25, 1.878, 15.9], [-15.895, 5.553, 16.027], [-14.654, 2.083, 16.001], [-9.568, 2.014, 16.106], [-1.653, 1.465, 16.12], [-11.184, 2.663, 17.586], [-13.656, 0.76, 17.575], [-14.668, 4.222, 17.573], [-6.749, 4.762, 17.603], [-3.227, 0.661, 17.64], [-1.48, 4.836, 17.618], [-0.358, 2.663, 17.579], [-8.462, 0.631, 17.617], [-5.794, 2.5, 17.648], [-4.153, 4.152, 17.666], [-9.344, 4.12, 17.704], [-12.046, 4.859, 17.759], [-6.844, 1.277, 19.379], [-12.12, 1.327, 19.352], [-1.486, 1.335, 19.255], [-10.417, 5.432, 19.344], [-15.797, 5.433, 19.304], [-5.163, 5.408, 19.382], [-7.795, 3.557, 19.382], [-13.134, 3.575, 19.372], [-2.489, 3.563, 19.336], [-9.483, 1.956, 19.316], [-14.798, 1.975, 19.333], [-4.177, 1.957, 19.408], [-9.414, 4.162, 21.09], [-14.76, 4.17, 21.072], [-4.081, 4.163, 21.096], [-12.072, 4.835, 21.068], [-1.398, 4.814, 21.055], [-6.762, 4.819, 21.125], [-11.073, 2.557, 21.075], [-0.432, 2.55, 21.031], [-5.777, 2.563, 21.1], [-8.454, 0.713, 21.083], [-13.766, 0.711, 21.06], [-3.063, 0.704, 21.06], [-6.823, 1.309, 22.827], [-12.14, 1.307, 22.802], [-1.468, 1.309, 22.798], [-10.466, 5.411, 22.812], [-15.803, 5.42, 22.79], [-5.121, 5.43, 22.815], [-7.811, 3.56, 22.83], [-13.121, 3.571, 22.798], [-2.448, 3.565, 22.792], [-9.482, 1.963, 22.825], [-14.816, 1.967, 22.791], [-4.132, 1.967, 22.796], [-9.424, 4.172, 24.556], [-14.743, 4.163, 24.507], [-4.062, 4.16, 24.539], [-12.068, 4.817, 24.551], [-1.398, 4.809, 24.529], [-6.762, 4.84, 24.522], [-11.085, 2.551, 24.558], [-0.414, 2.558, 24.525], [-5.751, 2.574, 24.532], [-8.456, 0.728, 24.575], [-13.755, 0.699, 24.523], [-3.088, 0.708, 24.533], [-6.8, 1.315, 26.237], [-12.145, 1.307, 26.276], [-1.466, 1.294, 26.237], [-10.449, 5.413, 26.319], [-15.793, 5.388, 26.275], [-5.125, 5.426, 26.244], [-7.81, 3.588, 26.28], [-13.126, 3.557, 26.256], [-2.447, 3.535, 26.262], [-9.491, 1.973, 26.368], [-14.798, 1.947, 26.237], [-4.154, 1.951, 26.275]]}}], "notes_on_the_results": {"notes": ["the search could add or remove atoms at the chemical potentials given, as if from a reservoir, and the interface energy includes what that gained; had the two crystals been their only source, with pure elements left over or the alloy's proportions shifted, the same cells would give 1.26 J/m², or less if those elements reacted in turn"]}, "run_times": ["structure search with the learned potential PET-MAD, 6 runs (156 to 276 atoms): 1,049 to 1,972 s each on 16 vCPUs (AMD EPYC).", "r²SCAN relaxation in our DFT code, 4 runs (228 to 276 atoms): 333 to 642 s each on 60 vCPUs (AMD EPYC).", "r²SCAN single point in our DFT code (262 atoms): 1,697 s on 60 vCPUs (AMD EPYC).", "r²SCAN single point in our DFT code, 3 runs (228 to 276 atoms): 297 to 469 s each on 60 vCPUs (AMD EPYC)."]}